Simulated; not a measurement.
{"material": "Te in Mo at 500 K", "family": "solutes at the grain boundaries of liners, plugs and other chip metals", "design": {"metal": "Mo", "solute": "Te", "kelvin": 500}, "subject": "A solute's segregation to high-angle grain boundaries of a metal", "method": "The DFT code: r²SCAN with PAW at 420 eV and Gaussian smearing of 0.2 eV, extrapolated to none, with spin where the host is Co, and a starting spin on solutes that may keep one. One solute lies in a crystal of 96 to 128 atoms, or at one of three high-angle boundaries in a periodic bicrystal of 80 to 112. The learned potential PET-OMat (or PET-MAD, for Ti, and for O and F in Co, Mo and W) picks up to four sites at each, and DFT relaxes them. The boundaries' widths, the harmonic vibrations and the thermal expansion come from such a potential. White and Coghlan's isotherm combines the sites. Each energy is corrected, from DFT's stress, for the strain that the cell would release if the grain could swell or the boundary widen. The boundary's stiffness is the potential's.", "check_against_measurements": {"summary": "No usable free energy of one solute was found measured in any of these metals, so the checks are on others. On fourteen pairs in Cu, Ni, Al, Pt and Nb, the change between two solutes was 0.28 eV off, against 0.46 for predicting no change, and on ten in Fe it was 0.55 against 0.35, mostly since P and S were 1.1 and 0.7 eV too strong, with nearly every large change in the right direction. The measured values were about 0.6 of ours, so the error grows with the strength. Four pairs in hcp metals were checked, which is too few for a verdict. Ca and Y in Mg (−0.37 and −0.25 eV) were near the −0.32 and −0.27 that we derived from single boundaries' profiles (Mouhib 2024, whose own value from the peak is about −0.16, and Robson 2016). Co and Cr in Zr were too strong by 1.2 and 0.5 eV, against tracer diffusion's −0.07 and 0 (Corvalán Moya 2007), and the cause is unchecked. In an as-grown Ru film, which needn't be at equilibrium, one impurity that segregates in our calculation wasn't enriched at the boundaries (Wang and co-workers). Nothing checks the deepest site or the added volume, and the clean boundaries' energies, which the reports print, failed a check against hot metals, by threefold in W and Mo.", "properties": {"free energy of segregation to the boundaries": {"bar": "unchecked", "least_change_taken_as_resolved": "0.7 eV"}}, "failed": {"a clean boundary's energy": "an error in a change of 0.60 in the logarithm, against a bar of 0.30 and 0.50 for predicting no change"}}, "limits": "Three ordered boundaries stand for a polycrystal's. The sites fill independently, so solutes neither attract nor repel one another, beyond their own images 5 to 10 Å away. Whether the solute would dissolve or precipitate isn't tested. A site is set aside if the boundary rebuilds around it and stays so without the solute. In the small cell one grain can slide about 1 Å towards a solute. Such sites are kept, and their number is rough. A solute with no preference comes out near −0.05 eV, since the sites that are counted can make several monolayers. The boundaries in Ti, hcp Co and Au include twins or other boundaries of low energy, since some that are more general rebuild in the potential. r²SCAN in the DFT code gives hcp Co a fault of −75 mJ/m², against a measured 27 (Korner 1983), and magnetises Pd, which is held nonmagnetic here. The causes are unchecked. A solute with spin starts from one state in each cell, and no lower one is sought. In test cells of non-magnetic metals, of which only Cu's had a grain boundary, other starts lowered none by more than 0.13 eV, except Co in Au (0.7 eV). At the twist boundaries of Ti and hcp Co, the k-mesh lacks some of the cell's symmetry along its long axis, which the DFT code may warn of. The effect wasn't measured.", "values": [{"property": "volume that one dissolved atom adds", "value": 3.856, "unit": "Å³"}, {"property": "free energy of segregation to the boundaries", "value": -1.384, "unit": "eV"}, {"property": "segregation energy at the deepest site that was calculated", "value": -1.791, "unit": "eV"}], "free_energy_of_segregation_eV_by_kelvin": {"400": -1.414, "500": -1.384, "600": -1.351, "700": -1.316, "800": -1.284, "900": -1.257}, "report": "Mo is bcc here, with a = 3.151 Å and a bulk modulus of 271 GPa.\nIn the grain, Te (in place of one Mo, 14 neighbours at 2.79–3.17 Å and the next at 4.47) changes the volume by +3.86 Å³, or +25% of one Mo atom's. The learned potential PET-OMat relaxed that cell, and r²SCAN relaxed it further.\nThe energy to move one Te from the grain to each site, without vibrations, so that a negative one attracts it. The learned potential PET-OMat picked and first relaxed these sites, and r²SCAN in the DFT code relaxed them further wherever its forces asked for that. A site's number names a place in that clean boundary, and is the same for every solute in this metal. Its count can take in other sites that are nearly alike.\n  Σ3(111) tilt, clean 2.05 J/m² at 0 K:\n    -1.44 eV, counted as 5.8 sites/nm² (in place of one Mo, 0.0 Å from site 3, 14 neighbours at 2.83–3.37 Å and the next at 4.45)\n    -1.00 eV, counted as 11.6 sites/nm² (in place of one Mo, 0.1 Å from site 2, 13 neighbours at 2.71–3.30 Å and the next at 3.80)\n    -0.83 eV, counted as 11.6 sites/nm² (in place of one Mo, 0.1 Å from site 1, with like sites only 2.45 Å apart, 11 neighbours at 2.54–3.06 Å and the next at 4.03)\n  Σ5(310) tilt, clean 1.83 J/m² at 0 K:\n    -1.21 eV, counted as 6.4 sites/nm² (in place of one Mo, 0.2 Å from site 1, 14 neighbours at 2.66–3.42 Å and the next at 4.08)\n    -0.99 eV, counted as 12.7 sites/nm² (in place of one Mo, 0.1 Å from site 2, with like sites only 2.54 Å apart, 13 neighbours at 2.60–3.47 Å and the next at 3.99)\n    -0.53 eV, counted as 12.7 sites/nm² (in place of one Mo, 0.1 Å from site 3, 13 neighbours at 2.70–3.23 Å and the next at 3.96)\n  Σ5(210) tilt, clean 2.24 J/m² at 0 K:\n    -1.79 eV, counted as 4.5 sites/nm² (in place of one Mo, 0.2 Å from site 3, 12 neighbours at 2.62–3.43 Å and the next at 3.87)\n    -1.63 eV, counted as 4.5 sites/nm² (in place of one Mo, 0.2 Å from site 4, 12 neighbours at 2.61–3.33 Å and the next at 3.87)\n    Sites set aside, since the metal stayed rebuilt in the potential once the solute was gone: 1.\nTo the three boundaries together, at 500 K and a quarter of a monolayer, the free energy of segregation is -1.38 eV. It would be -1.43 without the vibrations and thermal expansion, which are the learned potential's, on the structures that it relaxed.", "cells": [{"cell": "clean grain", "k_mesh": [6, 6, 6], "energy_eV": -635852.1504372944, "stress_GPa": [[0.0661, 0.0, -0.0], [0.0, 0.0661, 0.0], [-0.0, 0.0, 0.0661]], "total_site_moment_bohr_magnetons": 0.0, "start_made_by": "the ideal lattice", "start_angstrom": {"symbols": ["Mo", "Mo", "Mo", "Mo", "Mo", "Mo", "Mo", "Mo", "Mo", "Mo", "Mo", "Mo", "Mo", "Mo", "Mo", "Mo", "Mo", "Mo", "Mo", "Mo", "Mo", "Mo", "Mo", "Mo", "Mo", "Mo", "Mo", "Mo", "Mo", "Mo", "Mo", "Mo", "Mo", "Mo", "Mo", "Mo", "Mo", "Mo", "Mo", "Mo", "Mo", "Mo", "Mo", "Mo", "Mo", "Mo", "Mo", "Mo", "Mo", "Mo", "Mo", "Mo", "Mo", "Mo", "Mo", "Mo", "Mo", "Mo", "Mo", "Mo", "Mo", "Mo", "Mo", "Mo", "Mo", "Mo", "Mo", "Mo", "Mo", "Mo", "Mo", "Mo", "Mo", "Mo", "Mo", "Mo", "Mo", "Mo", "Mo", "Mo", "Mo", "Mo", "Mo", "Mo", "Mo", "Mo", "Mo", "Mo", "Mo", "Mo", "Mo", "Mo", "Mo", "Mo", "Mo", "Mo", "Mo", "Mo", "Mo", "Mo", "Mo", "Mo", "Mo", "Mo", "Mo", "Mo", "Mo", "Mo", "Mo", "Mo", "Mo", "Mo", "Mo", "Mo", "Mo", "Mo", "Mo", "Mo", "Mo", "Mo", "Mo", "Mo", "Mo", "Mo", "Mo", "Mo", "Mo", "Mo"], "cell": [[12.6044, 0.0, 0.0], [0.0, 12.6044, 0.0], [0.0, 0.0, 12.6044]], "positions": [[0.0, 0.0, 0.0], [1.57555, 1.57555, 1.57555], [0.0, 0.0, 3.1511], [1.57555, 1.57555, 4.72665], [0.0, 0.0, 6.3022], [1.57555, 1.57555, 7.87775], [0.0, 0.0, 9.4533], [1.57555, 1.57555, 11.02885], [0.0, 3.1511, 0.0], [1.57555, 4.72665, 1.57555], [0.0, 3.1511, 3.1511], [1.57555, 4.72665, 4.72665], [0.0, 3.1511, 6.3022], [1.57555, 4.72665, 7.87775], [0.0, 3.1511, 9.4533], [1.57555, 4.72665, 11.02885], [0.0, 6.3022, 0.0], [1.57555, 7.87775, 1.57555], [0.0, 6.3022, 3.1511], [1.57555, 7.87775, 4.72665], [0.0, 6.3022, 6.3022], [1.57555, 7.87775, 7.87775], [0.0, 6.3022, 9.4533], [1.57555, 7.87775, 11.02885], [0.0, 9.4533, 0.0], [1.57555, 11.02885, 1.57555], [0.0, 9.4533, 3.1511], [1.57555, 11.02885, 4.72665], [0.0, 9.4533, 6.3022], [1.57555, 11.02885, 7.87775], [0.0, 9.4533, 9.4533], [1.57555, 11.02885, 11.02885], [3.1511, 0.0, 0.0], [4.72665, 1.57555, 1.57555], [3.1511, 0.0, 3.1511], [4.72665, 1.57555, 4.72665], [3.1511, 0.0, 6.3022], [4.72665, 1.57555, 7.87775], [3.1511, 0.0, 9.4533], [4.72665, 1.57555, 11.02885], [3.1511, 3.1511, 0.0], [4.72665, 4.72665, 1.57555], [3.1511, 3.1511, 3.1511], [4.72665, 4.72665, 4.72665], [3.1511, 3.1511, 6.3022], [4.72665, 4.72665, 7.87775], [3.1511, 3.1511, 9.4533], [4.72665, 4.72665, 11.02885], [3.1511, 6.3022, 0.0], [4.72665, 7.87775, 1.57555], [3.1511, 6.3022, 3.1511], [4.72665, 7.87775, 4.72665], [3.1511, 6.3022, 6.3022], [4.72665, 7.87775, 7.87775], [3.1511, 6.3022, 9.4533], [4.72665, 7.87775, 11.02885], [3.1511, 9.4533, 0.0], [4.72665, 11.02885, 1.57555], [3.1511, 9.4533, 3.1511], [4.72665, 11.02885, 4.72665], [3.1511, 9.4533, 6.3022], [4.72665, 11.02885, 7.87775], [3.1511, 9.4533, 9.4533], [4.72665, 11.02885, 11.02885], [6.3022, 0.0, 0.0], [7.87775, 1.57555, 1.57555], [6.3022, 0.0, 3.1511], [7.87775, 1.57555, 4.72665], [6.3022, 0.0, 6.3022], [7.87775, 1.57555, 7.87775], [6.3022, 0.0, 9.4533], [7.87775, 1.57555, 11.02885], [6.3022, 3.1511, 0.0], [7.87775, 4.72665, 1.57555], [6.3022, 3.1511, 3.1511], [7.87775, 4.72665, 4.72665], [6.3022, 3.1511, 6.3022], [7.87775, 4.72665, 7.87775], [6.3022, 3.1511, 9.4533], [7.87775, 4.72665, 11.02885], [6.3022, 6.3022, 0.0], [7.87775, 7.87775, 1.57555], [6.3022, 6.3022, 3.1511], [7.87775, 7.87775, 4.72665], [6.3022, 6.3022, 6.3022], [7.87775, 7.87775, 7.87775], [6.3022, 6.3022, 9.4533], [7.87775, 7.87775, 11.02885], [6.3022, 9.4533, 0.0], [7.87775, 11.02885, 1.57555], [6.3022, 9.4533, 3.1511], [7.87775, 11.02885, 4.72665], [6.3022, 9.4533, 6.3022], [7.87775, 11.02885, 7.87775], [6.3022, 9.4533, 9.4533], [7.87775, 11.02885, 11.02885], [9.4533, 0.0, 0.0], [11.02885, 1.57555, 1.57555], [9.4533, 0.0, 3.1511], [11.02885, 1.57555, 4.72665], [9.4533, 0.0, 6.3022], [11.02885, 1.57555, 7.87775], [9.4533, 0.0, 9.4533], [11.02885, 1.57555, 11.02885], [9.4533, 3.1511, 0.0], [11.02885, 4.72665, 1.57555], [9.4533, 3.1511, 3.1511], [11.02885, 4.72665, 4.72665], [9.4533, 3.1511, 6.3022], [11.02885, 4.72665, 7.87775], [9.4533, 3.1511, 9.4533], [11.02885, 4.72665, 11.02885], [9.4533, 6.3022, 0.0], [11.02885, 7.87775, 1.57555], [9.4533, 6.3022, 3.1511], [11.02885, 7.87775, 4.72665], [9.4533, 6.3022, 6.3022], [11.02885, 7.87775, 7.87775], [9.4533, 6.3022, 9.4533], [11.02885, 7.87775, 11.02885], [9.4533, 9.4533, 0.0], [11.02885, 11.02885, 1.57555], [9.4533, 9.4533, 3.1511], [11.02885, 11.02885, 4.72665], [9.4533, 9.4533, 6.3022], [11.02885, 11.02885, 7.87775], [9.4533, 9.4533, 9.4533], [11.02885, 11.02885, 11.02885]]}, "relaxed_by_dft_angstrom": {"symbols": ["Mo", "Mo", "Mo", "Mo", "Mo", "Mo", "Mo", "Mo", "Mo", "Mo", "Mo", "Mo", "Mo", "Mo", "Mo", "Mo", "Mo", "Mo", "Mo", "Mo", "Mo", "Mo", "Mo", "Mo", "Mo", "Mo", "Mo", "Mo", "Mo", "Mo", "Mo", "Mo", "Mo", "Mo", "Mo", "Mo", "Mo", "Mo", "Mo", "Mo", "Mo", "Mo", "Mo", "Mo", "Mo", "Mo", "Mo", "Mo", "Mo", "Mo", "Mo", "Mo", "Mo", "Mo", "Mo", "Mo", "Mo", "Mo", "Mo", "Mo", "Mo", "Mo", "Mo", "Mo", "Mo", "Mo", "Mo", "Mo", "Mo", "Mo", "Mo", "Mo", "Mo", "Mo", "Mo", "Mo", "Mo", "Mo", "Mo", "Mo", "Mo", "Mo", "Mo", "Mo", "Mo", "Mo", "Mo", "Mo", "Mo", "Mo", "Mo", "Mo", "Mo", "Mo", "Mo", "Mo", "Mo", "Mo", "Mo", "Mo", "Mo", "Mo", "Mo", "Mo", "Mo", "Mo", "Mo", "Mo", "Mo", "Mo", "Mo", "Mo", "Mo", "Mo", "Mo", "Mo", "Mo", "Mo", "Mo", "Mo", "Mo", "Mo", "Mo", "Mo", "Mo", "Mo", "Mo", "Mo"], "cell": [[12.6044, 0.0, 0.0], [0.0, 12.6044, 0.0], [0.0, 0.0, 12.6044]], "positions": [[0.0, 0.0, 0.0], [1.57555, 1.57555, 1.57555], [0.0, 0.0, 3.1511], [1.57555, 1.57555, 4.72665], [0.0, 0.0, 6.3022], [1.57555, 1.57555, 7.87775], [0.0, 0.0, 9.4533], [1.57555, 1.57555, 11.02885], [0.0, 3.1511, 0.0], [1.57555, 4.72665, 1.57555], [0.0, 3.1511, 3.1511], [1.57555, 4.72665, 4.72665], [0.0, 3.1511, 6.3022], [1.57555, 4.72665, 7.87775], [0.0, 3.1511, 9.4533], [1.57555, 4.72665, 11.02885], [0.0, 6.3022, 0.0], [1.57555, 7.87775, 1.57555], [0.0, 6.3022, 3.1511], [1.57555, 7.87775, 4.72665], [0.0, 6.3022, 6.3022], [1.57555, 7.87775, 7.87775], [0.0, 6.3022, 9.4533], [1.57555, 7.87775, 11.02885], [0.0, 9.4533, 0.0], [1.57555, 11.02885, 1.57555], [0.0, 9.4533, 3.1511], [1.57555, 11.02885, 4.72665], [0.0, 9.4533, 6.3022], [1.57555, 11.02885, 7.87775], [0.0, 9.4533, 9.4533], [1.57555, 11.02885, 11.02885], [3.1511, 0.0, 0.0], [4.72665, 1.57555, 1.57555], [3.1511, 0.0, 3.1511], [4.72665, 1.57555, 4.72665], [3.1511, 0.0, 6.3022], [4.72665, 1.57555, 7.87775], [3.1511, 0.0, 9.4533], [4.72665, 1.57555, 11.02885], [3.1511, 3.1511, 0.0], [4.72665, 4.72665, 1.57555], [3.1511, 3.1511, 3.1511], [4.72665, 4.72665, 4.72665], [3.1511, 3.1511, 6.3022], [4.72665, 4.72665, 7.87775], [3.1511, 3.1511, 9.4533], [4.72665, 4.72665, 11.02885], [3.1511, 6.3022, 0.0], [4.72665, 7.87775, 1.57555], [3.1511, 6.3022, 3.1511], [4.72665, 7.87775, 4.72665], [3.1511, 6.3022, 6.3022], [4.72665, 7.87775, 7.87775], [3.1511, 6.3022, 9.4533], [4.72665, 7.87775, 11.02885], [3.1511, 9.4533, 0.0], [4.72665, 11.02885, 1.57555], [3.1511, 9.4533, 3.1511], [4.72665, 11.02885, 4.72665], [3.1511, 9.4533, 6.3022], [4.72665, 11.02885, 7.87775], [3.1511, 9.4533, 9.4533], [4.72665, 11.02885, 11.02885], [6.3022, 0.0, 0.0], [7.87775, 1.57555, 1.57555], [6.3022, 0.0, 3.1511], [7.87775, 1.57555, 4.72665], [6.3022, 0.0, 6.3022], [7.87775, 1.57555, 7.87775], [6.3022, 0.0, 9.4533], [7.87775, 1.57555, 11.02885], [6.3022, 3.1511, 0.0], [7.87775, 4.72665, 1.57555], [6.3022, 3.1511, 3.1511], [7.87775, 4.72665, 4.72665], [6.3022, 3.1511, 6.3022], [7.87775, 4.72665, 7.87775], [6.3022, 3.1511, 9.4533], [7.87775, 4.72665, 11.02885], [6.3022, 6.3022, 0.0], [7.87775, 7.87775, 1.57555], [6.3022, 6.3022, 3.1511], [7.87775, 7.87775, 4.72665], [6.3022, 6.3022, 6.3022], [7.87775, 7.87775, 7.87775], [6.3022, 6.3022, 9.4533], [7.87775, 7.87775, 11.02885], [6.3022, 9.4533, 0.0], [7.87775, 11.02885, 1.57555], [6.3022, 9.4533, 3.1511], [7.87775, 11.02885, 4.72665], [6.3022, 9.4533, 6.3022], [7.87775, 11.02885, 7.87775], [6.3022, 9.4533, 9.4533], [7.87775, 11.02885, 11.02885], [9.4533, 0.0, 0.0], [11.02885, 1.57555, 1.57555], [9.4533, 0.0, 3.1511], [11.02885, 1.57555, 4.72665], [9.4533, 0.0, 6.3022], [11.02885, 1.57555, 7.87775], [9.4533, 0.0, 9.4533], [11.02885, 1.57555, 11.02885], [9.4533, 3.1511, 0.0], [11.02885, 4.72665, 1.57555], [9.4533, 3.1511, 3.1511], [11.02885, 4.72665, 4.72665], [9.4533, 3.1511, 6.3022], [11.02885, 4.72665, 7.87775], [9.4533, 3.1511, 9.4533], [11.02885, 4.72665, 11.02885], [9.4533, 6.3022, 0.0], [11.02885, 7.87775, 1.57555], [9.4533, 6.3022, 3.1511], [11.02885, 7.87775, 4.72665], [9.4533, 6.3022, 6.3022], [11.02885, 7.87775, 7.87775], [9.4533, 6.3022, 9.4533], [11.02885, 7.87775, 11.02885], [9.4533, 9.4533, 0.0], [11.02885, 11.02885, 1.57555], [9.4533, 9.4533, 3.1511], [11.02885, 11.02885, 4.72665], [9.4533, 9.4533, 6.3022], [11.02885, 11.02885, 7.87775], [9.4533, 9.4533, 9.4533], [11.02885, 11.02885, 11.02885]]}}, {"cell": "grain with one Te", "site": "in place of one Mo, 14 neighbours at 2.79–3.17 Å and the next at 4.47", "energy_from_the_grain_eV": 0.0, "k_mesh": [6, 6, 6], "energy_eV": -637877.885874003, "stress_GPa": [[-0.4554, -0.0, -0.0], [-0.0, -0.4554, -0.0], [-0.0, -0.0, -0.4554]], "total_site_moment_bohr_magnetons": 0.0, "start_made_by": "relaxation in the learned potential PET-OMat", "start_angstrom": {"symbols": ["Te", "Mo", "Mo", "Mo", "Mo", "Mo", "Mo", "Mo", "Mo", "Mo", "Mo", "Mo", "Mo", "Mo", "Mo", "Mo", "Mo", "Mo", "Mo", "Mo", "Mo", "Mo", "Mo", "Mo", "Mo", "Mo", "Mo", "Mo", "Mo", "Mo", "Mo", "Mo", "Mo", "Mo", "Mo", "Mo", "Mo", "Mo", "Mo", "Mo", "Mo", "Mo", "Mo", "Mo", "Mo", "Mo", "Mo", "Mo", "Mo", "Mo", "Mo", "Mo", "Mo", "Mo", "Mo", "Mo", "Mo", "Mo", "Mo", "Mo", "Mo", "Mo", "Mo", "Mo", "Mo", "Mo", "Mo", "Mo", "Mo", "Mo", "Mo", "Mo", "Mo", "Mo", "Mo", "Mo", "Mo", "Mo", "Mo", "Mo", "Mo", "Mo", "Mo", "Mo", "Mo", "Mo", "Mo", "Mo", "Mo", "Mo", "Mo", "Mo", "Mo", "Mo", "Mo", "Mo", "Mo", "Mo", "Mo", "Mo", "Mo", "Mo", "Mo", "Mo", "Mo", "Mo", "Mo", "Mo", "Mo", "Mo", "Mo", "Mo", "Mo", "Mo", "Mo", "Mo", "Mo", "Mo", "Mo", "Mo", "Mo", "Mo", "Mo", "Mo", "Mo", "Mo", "Mo", "Mo"], "cell": [[12.6044, 0.0, 0.0], [0.0, 12.6044, 0.0], [0.0, 0.0, 12.6044]], "positions": [[0.000457, 0.001355, 0.004553], [1.60397, 1.604869, 1.608066], [0.000457, 0.001355, 3.181027], [1.578821, 1.579719, 4.739398], [0.000457, 0.001355, 6.306753], [1.578821, 1.579719, 7.874108], [0.000457, 0.001355, 9.432479], [1.60397, 1.604869, 11.00544], [0.000457, 3.177829, 0.004553], [1.578821, 4.736201, 1.582917], [0.000457, 3.157839, 3.161036], [1.576788, 4.728695, 4.731893], [0.000457, 3.152437, 6.306753], [1.576788, 4.728695, 7.881613], [0.000457, 3.157839, 9.452469], [1.578821, 4.736201, 11.030589], [0.000457, 6.303555, 0.004553], [1.578821, 7.87091, 1.582917], [0.000457, 6.303555, 3.155634], [1.576788, 7.878416, 4.731893], [0.000457, 6.303555, 6.306753], [1.576788, 7.878416, 7.881613], [0.000457, 6.303555, 9.457871], [1.578821, 7.87091, 11.030589], [0.000457, 9.429281, 0.004553], [1.60397, 11.002242, 1.608066], [0.000457, 9.449272, 3.161036], [1.578821, 11.027392, 4.739398], [0.000457, 9.454674, 6.306753], [1.578821, 11.027392, 7.874108], [0.000457, 9.449272, 9.452469], [1.60397, 11.002242, 11.00544], [3.176931, 0.001355, 0.004553], [4.735302, 1.579719, 1.582917], [3.156941, 0.001355, 3.161036], [4.727797, 1.577686, 4.731893], [3.151539, 0.001355, 6.306753], [4.727797, 1.577686, 7.881613], [3.156941, 0.001355, 9.452469], [4.735302, 1.579719, 11.030589], [3.156941, 3.157839, 0.004553], [4.727797, 4.728695, 1.580884], [3.152437, 3.153335, 3.156532], [4.730021, 4.730919, 4.734117], [3.15161, 3.152508, 6.306753], [4.730021, 4.730919, 7.879389], [3.152437, 3.153335, 9.456973], [4.727797, 4.728695, 11.032622], [3.151539, 6.303555, 0.004553], [4.727797, 7.878416, 1.580884], [3.15161, 6.303555, 3.155705], [4.730021, 7.876191, 4.734117], [3.152782, 6.303555, 6.306753], [4.730021, 7.876191, 7.879389], [3.15161, 6.303555, 9.4578], [4.727797, 7.878416, 11.032622], [3.156941, 9.449272, 0.004553], [4.735302, 11.027392, 1.582917], [3.152437, 9.453776, 3.156532], [4.727797, 11.029425, 4.731893], [3.15161, 9.454603, 6.306753], [4.727797, 11.029425, 7.881613], [3.152437, 9.453776, 9.456973], [4.735302, 11.027392, 11.030589], [6.302657, 0.001355, 0.004553], [7.870012, 1.579719, 1.582917], [6.302657, 0.001355, 3.155634], [7.877517, 1.577686, 4.731893], [6.302657, 0.001355, 6.306753], [7.877517, 1.577686, 7.881613], [6.302657, 0.001355, 9.457871], [7.870012, 1.579719, 11.030589], [6.302657, 3.152437, 0.004553], [7.877517, 4.728695, 1.580884], [6.302657, 3.152508, 3.155705], [7.875293, 4.730919, 4.734117], [6.302657, 3.15368, 6.306753], [7.875293, 4.730919, 7.879389], [6.302657, 3.152508, 9.4578], [7.877517, 4.728695, 11.032622], [6.302657, 6.303555, 0.004553], [7.877517, 7.878416, 1.580884], [6.302657, 6.303555, 3.156877], [7.875293, 7.876191, 4.734117], [6.302657, 6.303555, 6.306753], [7.875293, 7.876191, 7.879389], [6.302657, 6.303555, 9.456628], [7.877517, 7.878416, 11.032622], [6.302657, 9.454674, 0.004553], [7.870012, 11.027392, 1.582917], [6.302657, 9.454603, 3.155705], [7.877517, 11.029425, 4.731893], [6.302657, 9.453431, 6.306753], [7.877517, 11.029425, 7.881613], [6.302657, 9.454603, 9.4578], [7.870012, 11.027392, 11.030589], [9.428383, 0.001355, 0.004553], [11.001344, 1.604869, 1.608066], [9.448374, 0.001355, 3.161036], [11.026493, 1.579719, 4.739398], [9.453776, 0.001355, 6.306753], [11.026493, 1.579719, 7.874108], [9.448374, 0.001355, 9.452469], [11.001344, 1.604869, 11.00544], [9.448374, 3.157839, 0.004553], [11.026493, 4.736201, 1.582917], [9.452877, 3.153335, 3.156532], [11.028526, 4.728695, 4.731893], [9.453705, 3.152508, 6.306753], [11.028526, 4.728695, 7.881613], [9.452877, 3.153335, 9.456973], [11.026493, 4.736201, 11.030589], [9.453776, 6.303555, 0.004553], [11.026493, 7.87091, 1.582917], [9.453705, 6.303555, 3.155705], [11.028526, 7.878416, 4.731893], [9.452533, 6.303555, 6.306753], [11.028526, 7.878416, 7.881613], [9.453705, 6.303555, 9.4578], [11.026493, 7.87091, 11.030589], [9.448374, 9.449272, 0.004553], [11.001344, 11.002242, 1.608066], [9.452877, 9.453776, 3.156532], [11.026493, 11.027392, 4.739398], [9.453705, 9.454603, 6.306753], [11.026493, 11.027392, 7.874108], [9.452877, 9.453776, 9.456973], [11.001344, 11.002242, 11.00544]]}, "relaxed_by_dft_angstrom": {"symbols": ["Te", "Mo", "Mo", "Mo", "Mo", "Mo", "Mo", "Mo", "Mo", "Mo", "Mo", "Mo", "Mo", "Mo", "Mo", "Mo", "Mo", "Mo", "Mo", "Mo", "Mo", "Mo", "Mo", "Mo", "Mo", "Mo", "Mo", "Mo", "Mo", "Mo", "Mo", "Mo", "Mo", "Mo", "Mo", "Mo", "Mo", "Mo", "Mo", "Mo", "Mo", "Mo", "Mo", "Mo", "Mo", "Mo", "Mo", "Mo", "Mo", "Mo", "Mo", "Mo", "Mo", "Mo", "Mo", "Mo", "Mo", "Mo", "Mo", "Mo", "Mo", "Mo", "Mo", "Mo", "Mo", "Mo", "Mo", "Mo", "Mo", "Mo", "Mo", "Mo", "Mo", "Mo", "Mo", "Mo", "Mo", "Mo", "Mo", "Mo", "Mo", "Mo", "Mo", "Mo", "Mo", "Mo", "Mo", "Mo", "Mo", "Mo", "Mo", "Mo", "Mo", "Mo", "Mo", "Mo", "Mo", "Mo", "Mo", "Mo", "Mo", "Mo", "Mo", "Mo", "Mo", "Mo", "Mo", "Mo", "Mo", "Mo", "Mo", "Mo", "Mo", "Mo", "Mo", "Mo", "Mo", "Mo", "Mo", "Mo", "Mo", "Mo", "Mo", "Mo", "Mo", "Mo", "Mo", "Mo"], "cell": [[12.6044, 0.0, 0.0], [0.0, 12.6044, 0.0], [0.0, 0.0, 12.6044]], "positions": [[0.000457, 0.001355, 0.004553], [1.610409, 1.611308, 1.614505], [0.000457, 0.001355, 3.174584], [1.577176, 1.578074, 4.739226], [0.000457, 0.001355, 6.306753], [1.577176, 1.578074, 7.87428], [0.000457, 0.001355, 9.438921], [1.610409, 1.611308, 10.999001], [0.000457, 3.171387, 0.004553], [1.577176, 4.736028, 1.581272], [0.000457, 3.16259, 3.165787], [1.577143, 4.727258, 4.730456], [0.000457, 3.153615, 6.306753], [1.577143, 4.727258, 7.88305], [0.000457, 3.16259, 9.447718], [1.577176, 4.736028, 11.032234], [0.000457, 6.303555, 0.004553], [1.577176, 7.871082, 1.581272], [0.000457, 6.303555, 3.156812], [1.577143, 7.879852, 4.730456], [0.000457, 6.303555, 6.306753], [1.577143, 7.879852, 7.88305], [0.000457, 6.303555, 9.456694], [1.577176, 7.871082, 11.032234], [0.000457, 9.435724, 0.004553], [1.610409, 10.995803, 1.614505], [0.000457, 9.444521, 3.165787], [1.577176, 11.029036, 4.739226], [0.000457, 9.453496, 6.306753], [1.577176, 11.029036, 7.87428], [0.000457, 9.444521, 9.447718], [1.610409, 10.995803, 10.999001], [3.170489, 0.001355, 0.004553], [4.73513, 1.578074, 1.581272], [3.161691, 0.001355, 3.165787], [4.72636, 1.578041, 4.730456], [3.152716, 0.001355, 6.306753], [4.72636, 1.578041, 7.88305], [3.161691, 0.001355, 9.447718], [4.73513, 1.578074, 11.032234], [3.161691, 3.16259, 0.004553], [4.72636, 4.727258, 1.581239], [3.152735, 3.153633, 3.15683], [4.72923, 4.730128, 4.733326], [3.150969, 3.151867, 6.306753], [4.72923, 4.730128, 7.88018], [3.152735, 3.153633, 9.456675], [4.72636, 4.727258, 11.032267], [3.152716, 6.303555, 0.004553], [4.72636, 7.879852, 1.581239], [3.150969, 6.303555, 3.155065], [4.72923, 7.876983, 4.733326], [3.155711, 6.303555, 6.306753], [4.72923, 7.876983, 7.88018], [3.150969, 6.303555, 9.458441], [4.72636, 7.879852, 11.032267], [3.161691, 9.444521, 0.004553], [4.73513, 11.029036, 1.581272], [3.152735, 9.453478, 3.15683], [4.72636, 11.029069, 4.730456], [3.150969, 9.455243, 6.306753], [4.72636, 11.029069, 7.88305], [3.152735, 9.453478, 9.456675], [4.73513, 11.029036, 11.032234], [6.302657, 0.001355, 0.004553], [7.870184, 1.578074, 1.581272], [6.302657, 0.001355, 3.156812], [7.878954, 1.578041, 4.730456], [6.302657, 0.001355, 6.306753], [7.878954, 1.578041, 7.88305], [6.302657, 0.001355, 9.456694], [7.870184, 1.578074, 11.032234], [6.302657, 3.153615, 0.004553], [7.878954, 4.727258, 1.581239], [6.302657, 3.151867, 3.155065], [7.876084, 4.730128, 4.733326], [6.302657, 3.156609, 6.306753], [7.876084, 4.730128, 7.88018], [6.302657, 3.151867, 9.458441], [7.878954, 4.727258, 11.032267], [6.302657, 6.303555, 0.004553], [7.878954, 7.879852, 1.581239], [6.302657, 6.303555, 3.159807], [7.876084, 7.876983, 4.733326], [6.302657, 6.303555, 6.306753], [7.876084, 7.876983, 7.88018], [6.302657, 6.303555, 9.453699], [7.878954, 7.879852, 11.032267], [6.302657, 9.453496, 0.004553], [7.870184, 11.029036, 1.581272], [6.302657, 9.455243, 3.155065], [7.878954, 11.029069, 4.730456], [6.302657, 9.450501, 6.306753], [7.878954, 11.029069, 7.88305], [6.302657, 9.455243, 9.458441], [7.870184, 11.029036, 11.032234], [9.434826, 0.001355, 0.004553], [10.994905, 1.611308, 1.614505], [9.443623, 0.001355, 3.165787], [11.028138, 1.578074, 4.739226], [9.452598, 0.001355, 6.306753], [11.028138, 1.578074, 7.87428], [9.443623, 0.001355, 9.447718], [10.994905, 1.611308, 10.999001], [9.443623, 3.16259, 0.004553], [11.028138, 4.736028, 1.581272], [9.452579, 3.153633, 3.15683], [11.028171, 4.727258, 4.730456], [9.454345, 3.151867, 6.306753], [11.028171, 4.727258, 7.88305], [9.452579, 3.153633, 9.456675], [11.028138, 4.736028, 11.032234], [9.452598, 6.303555, 0.004553], [11.028138, 7.871082, 1.581272], [9.454345, 6.303555, 3.155065], [11.028171, 7.879852, 4.730456], [9.449603, 6.303555, 6.306753], [11.028171, 7.879852, 7.88305], [9.454345, 6.303555, 9.458441], [11.028138, 7.871082, 11.032234], [9.443623, 9.444521, 0.004553], [10.994905, 10.995803, 1.614505], [9.452579, 9.453478, 3.15683], [11.028138, 11.029036, 4.739226], [9.454345, 9.455243, 6.306753], [11.028138, 11.029036, 7.87428], [9.452579, 9.453478, 9.456675], [10.994905, 10.995803, 10.999001]]}}, {"cell": "clean Σ3(111) tilt boundary", "k_mesh": [5, 5, 2], "energy_eV": -476871.49597638065, "stress_GPa": [[2.1327, -0.0106, -0.0031], [-0.0106, 2.119, -0.0477], [-0.0031, -0.0477, 0.9486]], "total_site_moment_bohr_magnetons": 0.0, "start_made_by": "relaxation in the learned potential PET-OMat", "start_angstrom": {"symbols": ["Mo", "Mo", "Mo", "Mo", "Mo", "Mo", "Mo", "Mo", "Mo", "Mo", "Mo", "Mo", "Mo", "Mo", "Mo", "Mo", "Mo", "Mo", "Mo", "Mo", "Mo", "Mo", "Mo", "Mo", "Mo", "Mo", "Mo", "Mo", "Mo", "Mo", "Mo", "Mo", "Mo", "Mo", "Mo", "Mo", "Mo", "Mo", "Mo", "Mo", "Mo", "Mo", "Mo", "Mo", "Mo", "Mo", "Mo", "Mo", "Mo", "Mo", "Mo", "Mo", "Mo", "Mo", "Mo", "Mo", "Mo", "Mo", "Mo", "Mo", "Mo", "Mo", "Mo", "Mo", "Mo", "Mo", "Mo", "Mo", "Mo", "Mo", "Mo", "Mo", "Mo", "Mo", "Mo", "Mo", "Mo", "Mo", "Mo", "Mo", "Mo", "Mo", "Mo", "Mo", "Mo", "Mo", "Mo", "Mo", "Mo", "Mo", "Mo", "Mo", "Mo", "Mo", "Mo", "Mo"], "cell": [[8.912657, 0.0, 0.0], [4.456328, 7.718587, 0.0], [-1.931076, 0.771859, 22.430559]], "positions": [[-0.902626, 1.562331, 17.290466], [1.399694, 2.72393, 18.512611], [3.628939, 4.012371, 19.229863], [-0.82497, 1.433999, 20.139424], [1.400977, 2.724007, 21.103054], [3.631038, 4.007791, 21.969558], [1.105023, 0.664023, 0.485486], [3.335085, 1.947806, 1.35199], [5.561031, 3.237814, 2.315621], [1.107122, 0.659443, 3.225182], [3.336367, 1.947883, 3.942433], [5.638687, 3.109482, 5.164578], [1.254547, 2.976905, 16.066221], [5.712955, 8.122096, 15.34456], [3.481143, 1.694458, 14.435229], [1.254851, 2.977047, 13.47698], [5.709964, 8.125701, 12.613772], [3.482292, 1.692371, 11.679407], [1.25377, 2.979443, 10.775637], [1.254262, 0.405406, 9.841272], [3.48121, 1.694767, 8.978065], [1.254918, 2.977355, 8.019815], [1.25127, 0.409011, 7.110484], [3.481514, 1.694908, 6.388823], [1.325538, 5.421625, 17.290466], [3.627858, 6.583223, 18.512611], [5.857103, 7.871664, 19.229863], [1.403195, 5.293293, 20.139424], [3.629141, 6.5833, 21.103054], [5.859202, 7.867084, 21.969558], [3.333187, 4.523316, 0.485486], [5.563249, 5.8071, 1.35199], [7.789195, 7.097108, 2.315621], [3.335286, 4.518736, 3.225182], [5.564531, 5.807177, 3.942433], [7.866851, 6.968776, 5.164578], [3.482712, 6.836199, 16.066221], [3.484791, 4.262803, 15.34456], [5.709307, 5.553752, 14.435229], [3.483015, 6.83634, 13.47698], [3.4818, 4.266408, 12.613772], [5.710456, 5.551664, 11.679407], [3.481934, 6.838736, 10.775637], [3.482426, 4.264699, 9.841272], [5.709375, 5.55406, 8.978065], [3.483082, 6.836649, 8.019815], [3.479435, 4.268304, 7.110484], [5.709678, 5.554202, 6.388823], [3.553702, 1.562331, 17.290466], [5.856023, 2.72393, 18.512611], [8.085267, 4.012371, 19.229863], [3.631359, 1.433999, 20.139424], [5.857305, 2.724007, 21.103054], [8.087367, 4.007791, 21.969558], [5.561351, 0.664023, 0.485486], [7.791413, 1.947806, 1.35199], [10.017359, 3.237814, 2.315621], [5.56345, 0.659443, 3.225182], [7.792695, 1.947883, 3.942433], [10.095016, 3.109482, 5.164578], [5.710876, 2.976905, 16.066221], [10.169283, 8.122096, 15.34456], [7.937472, 1.694458, 14.435229], [5.711179, 2.977047, 13.47698], [10.166292, 8.125701, 12.613772], [7.93862, 1.692371, 11.679407], [5.710098, 2.979443, 10.775637], [5.71059, 0.405406, 9.841272], [7.937539, 1.694767, 8.978065], [5.711246, 2.977355, 8.019815], [5.707599, 0.409011, 7.110484], [7.937842, 1.694908, 6.388823], [5.781867, 5.421625, 17.290466], [8.084187, 6.583223, 18.512611], [10.313432, 7.871664, 19.229863], [5.859523, 5.293293, 20.139424], [8.085469, 6.5833, 21.103054], [10.315531, 7.867084, 21.969558], [7.789516, 4.523316, 0.485486], [10.019577, 5.8071, 1.35199], [12.245523, 7.097108, 2.315621], [7.791615, 4.518736, 3.225182], [10.020859, 5.807177, 3.942433], [12.32318, 6.968776, 5.164578], [7.93904, 6.836199, 16.066221], [7.941119, 4.262803, 15.34456], [10.165636, 5.553752, 14.435229], [7.939343, 6.83634, 13.47698], [7.938128, 4.266408, 12.613772], [10.166784, 5.551664, 11.679407], [7.938262, 6.838736, 10.775637], [7.938754, 4.264699, 9.841272], [10.165703, 5.55406, 8.978065], [7.93941, 6.836649, 8.019815], [7.935763, 4.268304, 7.110484], [10.166006, 5.554202, 6.388823]]}, "relaxed_by_dft_angstrom": {"symbols": ["Mo", "Mo", "Mo", "Mo", "Mo", "Mo", "Mo", "Mo", "Mo", "Mo", "Mo", "Mo", "Mo", "Mo", "Mo", "Mo", "Mo", "Mo", "Mo", "Mo", "Mo", "Mo", "Mo", "Mo", "Mo", "Mo", "Mo", "Mo", "Mo", "Mo", "Mo", "Mo", "Mo", "Mo", "Mo", "Mo", "Mo", "Mo", "Mo", "Mo", "Mo", "Mo", "Mo", "Mo", "Mo", "Mo", "Mo", "Mo", "Mo", "Mo", "Mo", "Mo", "Mo", "Mo", "Mo", "Mo", "Mo", "Mo", "Mo", "Mo", "Mo", "Mo", "Mo", "Mo", "Mo", "Mo", "Mo", "Mo", "Mo", "Mo", "Mo", "Mo", "Mo", "Mo", "Mo", "Mo", "Mo", "Mo", "Mo", "Mo", "Mo", "Mo", "Mo", "Mo", "Mo", "Mo", "Mo", "Mo", "Mo", "Mo", "Mo", "Mo", "Mo", "Mo", "Mo", "Mo"], "cell": [[8.912657, 0.0, 0.0], [4.456328, 7.718587, 0.0], [-1.931076, 0.771859, 22.430559]], "positions": [[-0.900266, 1.562659, 17.299248], [1.403379, 2.722577, 18.505559], [3.626514, 4.017454, 19.21225], [-0.82319, 1.432791, 20.157596], [1.39836, 2.728034, 21.085466], [3.630454, 4.008203, 21.99138], [1.105607, 0.66361, 0.463664], [3.337702, 1.943779, 1.369579], [5.559251, 3.239023, 2.297448], [1.109548, 0.654359, 3.242795], [3.332682, 1.949237, 3.949485], [5.636327, 3.109155, 5.155797], [1.253321, 2.978602, 16.075356], [5.714002, 8.118224, 15.353528], [3.479322, 1.69687, 14.428457], [1.25583, 2.973703, 13.498294], [5.709014, 8.126909, 12.601157], [3.481327, 1.693572, 11.690782], [1.254734, 2.978241, 10.764262], [1.255211, 0.404198, 9.853887], [3.480231, 1.69811, 8.95675], [1.256739, 2.974943, 8.026587], [1.250223, 0.412883, 7.101516], [3.48274, 1.693211, 6.379689], [1.327898, 5.421952, 17.299248], [3.631543, 6.58187, 18.505559], [5.854678, 7.876748, 19.21225], [1.404974, 5.292084, 20.157596], [3.626524, 6.587328, 21.085466], [5.858618, 7.867497, 21.99138], [3.333771, 4.522904, 0.463664], [5.565866, 5.803073, 1.369579], [7.787415, 7.098316, 2.297448], [3.337712, 4.513653, 3.242795], [5.560846, 5.80853, 3.949485], [7.864491, 6.968448, 5.155797], [3.481485, 6.837896, 16.075356], [3.485838, 4.258931, 15.353528], [5.707486, 5.556164, 14.428457], [3.483994, 6.832996, 13.498294], [3.48085, 4.267615, 12.601157], [5.709491, 5.552866, 11.690782], [3.482898, 6.837535, 10.764262], [3.483375, 4.263492, 9.853887], [5.708395, 5.557404, 8.95675], [3.484903, 6.834237, 8.026587], [3.478387, 4.272176, 7.101516], [5.710904, 5.552505, 6.379689], [3.556062, 1.562659, 17.299248], [5.859707, 2.722577, 18.505559], [8.082842, 4.017454, 19.21225], [3.633139, 1.432791, 20.157596], [5.854688, 2.728034, 21.085466], [8.086783, 4.008203, 21.99138], [5.561936, 0.66361, 0.463664], [7.79403, 1.943779, 1.369579], [10.01558, 3.239023, 2.297448], [5.565876, 0.654359, 3.242795], [7.789011, 1.949237, 3.949485], [10.092656, 3.109155, 5.155797], [5.70965, 2.978602, 16.075356], [10.17033, 8.118224, 15.353528], [7.935651, 1.69687, 14.428457], [5.712159, 2.973703, 13.498294], [10.165342, 8.126909, 12.601157], [7.937656, 1.693572, 11.690782], [5.711063, 2.978241, 10.764262], [5.71154, 0.404198, 9.853887], [7.936559, 1.69811, 8.95675], [5.713068, 2.974943, 8.026587], [5.706552, 0.412883, 7.101516], [7.939069, 1.693211, 6.379689], [5.784226, 5.421952, 17.299248], [8.087871, 6.58187, 18.505559], [10.311006, 7.876748, 19.21225], [5.861303, 5.292084, 20.157596], [8.082852, 6.587328, 21.085466], [10.314947, 7.867497, 21.99138], [7.7901, 4.522904, 0.463664], [10.022194, 5.803073, 1.369579], [12.243744, 7.098316, 2.297448], [7.79404, 4.513653, 3.242795], [10.017175, 5.80853, 3.949485], [12.32082, 6.968448, 5.155797], [7.937814, 6.837896, 16.075356], [7.942166, 4.258931, 15.353528], [10.163815, 5.556164, 14.428457], [7.940323, 6.832996, 13.498294], [7.937178, 4.267615, 12.601157], [10.16582, 5.552866, 11.690782], [7.939227, 6.837535, 10.764262], [7.939704, 4.263492, 9.853887], [10.164723, 5.557404, 8.95675], [7.941232, 6.834237, 8.026587], [7.934716, 4.272176, 7.101516], [10.167233, 5.552505, 6.379689]]}}, {"cell": "Σ3(111) tilt boundary with one Te", "site": "in place of one Mo, 0.0 Å from site 3, 14 neighbours at 2.83–3.37 Å and the next at 4.45", "energy_from_the_grain_eV": -1.443, "k_mesh": [5, 5, 2], "energy_eV": -478898.6563948188, "stress_GPa": [[1.2382, 0.0007, 0.1392], [0.0007, 1.2174, -0.2588], [0.1392, -0.2588, -0.3529]], "total_site_moment_bohr_magnetons": 0.0, "start_made_by": "relaxation in the learned potential PET-OMat", "start_angstrom": {"symbols": ["Mo", "Mo", "Mo", "Mo", "Mo", "Mo", "Mo", "Mo", "Mo", "Mo", "Mo", "Mo", "Mo", "Mo", "Mo", "Mo", "Mo", "Mo", "Mo", "Mo", "Mo", "Mo", "Mo", "Mo", "Mo", "Mo", "Mo", "Mo", "Mo", "Mo", "Mo", "Mo", "Mo", "Mo", "Mo", "Mo", "Mo", "Mo", "Mo", "Mo", "Mo", "Mo", "Mo", "Mo", "Mo", "Mo", "Mo", "Mo", "Te", "Mo", "Mo", "Mo", "Mo", "Mo", "Mo", "Mo", "Mo", "Mo", "Mo", "Mo", "Mo", "Mo", "Mo", "Mo", "Mo", "Mo", "Mo", "Mo", "Mo", "Mo", "Mo", "Mo", "Mo", "Mo", "Mo", "Mo", "Mo", "Mo", "Mo", "Mo", "Mo", "Mo", "Mo", "Mo", "Mo", "Mo", "Mo", "Mo", "Mo", "Mo", "Mo", "Mo", "Mo", "Mo", "Mo", "Mo"], "cell": [[8.912657, 0.0, 0.0], [4.456328, 7.718587, 0.0], [-1.931076, 0.771859, 22.430559]], "positions": [[-0.898658, 1.526197, 17.309725], [1.371473, 2.754819, 18.562695], [3.625252, 4.063493, 19.262722], [-0.823465, 1.449287, 20.193463], [1.383926, 2.754118, 21.114281], [3.63059, 4.028687, 22.013984], [1.105616, 0.678526, 0.48569], [3.338818, 1.961214, 1.38823], [5.559701, 3.251949, 2.314554], [1.109727, 0.670855, 3.25937], [3.331055, 1.968686, 3.961205], [5.637496, 3.115084, 5.161889], [1.246127, 2.981222, 16.072853], [5.691174, 8.097598, 15.307225], [3.47854, 1.69161, 14.372241], [1.244906, 2.972673, 13.48803], [5.708011, 8.117186, 12.584082], [3.483331, 1.684794, 11.691508], [1.256332, 2.969607, 10.758309], [1.259992, 0.398075, 9.847434], [3.481452, 1.691094, 8.948106], [1.257394, 2.967438, 8.023794], [1.25101, 0.406235, 7.099628], [3.484767, 1.686303, 6.384478], [1.363091, 5.446566, 17.303241], [3.625932, 6.60892, 18.515403], [5.831528, 7.878822, 19.267479], [1.406344, 5.312197, 20.188283], [3.62739, 6.603926, 21.099478], [5.856395, 7.883719, 22.017926], [3.33619, 4.542188, 0.484928], [5.566124, 5.820065, 1.386678], [7.791822, 7.117985, 2.314713], [3.33835, 4.531367, 3.258812], [5.561332, 5.826425, 3.960091], [7.864688, 6.97153, 5.162572], [3.488026, 6.821452, 16.077403], [3.486301, 4.277308, 15.302068], [5.708035, 5.548039, 14.402994], [3.485156, 6.826059, 13.493357], [3.482481, 4.262023, 12.581427], [5.708857, 5.545605, 11.679249], [3.484207, 6.829796, 10.755766], [3.484975, 4.251532, 9.847451], [5.709576, 5.549788, 8.952778], [3.4864, 6.826157, 8.025163], [3.479813, 4.266139, 7.099236], [5.711939, 5.546456, 6.382979], [3.566027, 1.574926, 17.303356], [5.882978, 2.745672, 18.538128], [8.071551, 4.051016, 19.207292], [3.635646, 1.446982, 20.224607], [5.867556, 2.753661, 21.109528], [8.085699, 4.027348, 22.011013], [5.561911, 0.681489, 0.473305], [7.79271, 1.961685, 1.386092], [10.01551, 3.257157, 2.313714], [5.566425, 0.671205, 3.271712], [7.791404, 1.968838, 3.961221], [10.093847, 3.113484, 5.163026], [5.729136, 2.98884, 16.050196], [10.19543, 8.095234, 15.311545], [7.938751, 1.683316, 14.413662], [5.727589, 2.97314, 13.483306], [10.170032, 8.117017, 12.588703], [7.939574, 1.681865, 11.680262], [5.712949, 2.969136, 10.756963], [5.710325, 0.397838, 9.847148], [7.938282, 1.690452, 8.95354], [5.715451, 2.96791, 8.024149], [5.708551, 0.405905, 7.100024], [7.939789, 1.685892, 6.38341], [5.750885, 5.447486, 17.296899], [8.092061, 6.588424, 18.519526], [10.331627, 7.879301, 19.275235], [5.857691, 5.313352, 20.182775], [8.082271, 6.590634, 21.10561], [10.317336, 7.883734, 22.021492], [7.787471, 4.542194, 0.484377], [10.021625, 5.821427, 1.385013], [12.239755, 7.118323, 2.315247], [7.79405, 4.53126, 3.257955], [10.017402, 5.824641, 3.961203], [12.32262, 6.971989, 5.162724], [7.934846, 6.796197, 16.031131], [7.95371, 4.236532, 15.367039], [10.168223, 5.548684, 14.408426], [7.941648, 6.808633, 13.479968], [7.94017, 4.257377, 12.591514], [10.170189, 5.545677, 11.679752], [7.941386, 6.829558, 10.755644], [7.941675, 4.254846, 9.84783], [10.166608, 5.54932, 8.953293], [7.942677, 6.825207, 8.024457], [7.935942, 4.265389, 7.099145], [10.168719, 5.54619, 6.383773]]}, "relaxed_by_dft_angstrom": {"symbols": ["Mo", "Mo", "Mo", "Mo", "Mo", "Mo", "Mo", "Mo", "Mo", "Mo", "Mo", "Mo", "Mo", "Mo", "Mo", "Mo", "Mo", "Mo", "Mo", "Mo", "Mo", "Mo", "Mo", "Mo", "Mo", "Mo", "Mo", "Mo", "Mo", "Mo", "Mo", "Mo", "Mo", "Mo", "Mo", "Mo", "Mo", "Mo", "Mo", "Mo", "Mo", "Mo", "Mo", "Mo", "Mo", "Mo", "Mo", "Mo", "Te", "Mo", "Mo", "Mo", "Mo", "Mo", "Mo", "Mo", "Mo", "Mo", "Mo", "Mo", "Mo", "Mo", "Mo", "Mo", "Mo", "Mo", "Mo", "Mo", "Mo", "Mo", "Mo", "Mo", "Mo", "Mo", "Mo", "Mo", "Mo", "Mo", "Mo", "Mo", "Mo", "Mo", "Mo", "Mo", "Mo", "Mo", "Mo", "Mo", "Mo", "Mo", "Mo", "Mo", "Mo", "Mo", "Mo", "Mo"], "cell": [[8.912657, 0.0, 0.0], [4.456328, 7.718587, 0.0], [-1.931076, 0.771859, 22.430559]], "positions": [[-0.899781, 1.516895, 17.305121], [1.34338, 2.786568, 18.570045], [3.613793, 4.076872, 19.287245], [-0.838173, 1.471669, 20.192842], [1.36913, 2.774308, 21.13116], [3.618357, 4.044049, 22.012586], [1.093389, 0.695657, 0.499568], [3.330366, 1.974327, 1.394235], [5.549326, 3.264484, 2.322282], [1.100274, 0.681096, 3.268847], [3.321651, 1.98264, 3.965715], [5.636706, 3.11863, 5.164881], [1.256567, 2.958991, 16.061708], [5.702648, 8.080514, 15.283394], [3.493453, 1.669112, 14.396527], [1.250819, 2.960444, 13.467382], [5.722372, 8.101847, 12.586636], [3.493332, 1.670481, 11.676369], [1.265589, 2.956357, 10.752379], [1.269371, 0.386244, 9.840894], [3.4885, 1.680704, 8.946021], [1.264015, 2.957, 8.014688], [1.25544, 0.397555, 7.09184], [3.493628, 1.67551, 6.381798], [1.372309, 5.453119, 17.302972], [3.611202, 6.628193, 18.525205], [5.820522, 7.896939, 19.298186], [1.389617, 5.332593, 20.188721], [3.619798, 6.616475, 21.115961], [5.846811, 7.90478, 22.01408], [3.324373, 4.561286, 0.499819], [5.555803, 5.836716, 1.381993], [7.783016, 7.135288, 2.32433], [3.329727, 4.543415, 3.266054], [5.556041, 5.834688, 3.965723], [7.86241, 6.97314, 5.164394], [3.500443, 6.802559, 16.064774], [3.497966, 4.263936, 15.275379], [5.722623, 5.52638, 14.400378], [3.492903, 6.815718, 13.476821], [3.49388, 4.241531, 12.584701], [5.71898, 5.53037, 11.668724], [3.493827, 6.815952, 10.759275], [3.493372, 4.238762, 9.839779], [5.716593, 5.539107, 8.948657], [3.493292, 6.816395, 8.018855], [3.484497, 4.258284, 7.092016], [5.717959, 5.538197, 6.382313], [3.560748, 1.572056, 17.295786], [5.872632, 2.773427, 18.548675], [8.062405, 4.064434, 19.222918], [3.619779, 1.470229, 20.194958], [5.862607, 2.775641, 21.127959], [8.073796, 4.0466, 22.020817], [5.550532, 0.699589, 0.488564], [7.782233, 1.974546, 1.393082], [10.007185, 3.270929, 2.320175], [5.557355, 0.682013, 3.285901], [7.784744, 1.984255, 3.965547], [10.09228, 3.117517, 5.161666], [5.751893, 2.969742, 16.040645], [10.204364, 8.080567, 15.296698], [7.95151, 1.669879, 14.410918], [5.743622, 2.96013, 13.463694], [10.177831, 8.101975, 12.588636], [7.950188, 1.667523, 11.667798], [5.720865, 2.95619, 10.750359], [5.717098, 0.386442, 9.842334], [7.946056, 1.678443, 8.950068], [5.722619, 2.95796, 8.016828], [5.714508, 0.395847, 7.094602], [7.944221, 1.674101, 6.380651], [5.740466, 5.453343, 17.299978], [8.075776, 6.607855, 18.530614], [10.322519, 7.896113, 19.310148], [5.847509, 5.332053, 20.18164], [8.071104, 6.599538, 21.124938], [10.302819, 7.904659, 22.016265], [7.776726, 4.560365, 0.499888], [10.012515, 5.838839, 1.392094], [12.230072, 7.134147, 2.327219], [7.784824, 4.542975, 3.263325], [10.00802, 5.833818, 3.967471], [12.324391, 6.972504, 5.163846], [7.950849, 6.759509, 16.021536], [7.962417, 4.221869, 15.354633], [10.178046, 5.524963, 14.405249], [7.953672, 6.788574, 13.460761], [7.950892, 4.240484, 12.581836], [10.180592, 5.529998, 11.668695], [7.94972, 6.817397, 10.74952], [7.949784, 4.243439, 9.841637], [10.174749, 5.538394, 8.95033], [7.949227, 6.814951, 8.018053], [7.941631, 4.255776, 7.094908], [10.175721, 5.539821, 6.383765]]}}, {"cell": "Σ3(111) tilt boundary with one Te", "site": "in place of one Mo, 0.1 Å from site 2, 13 neighbours at 2.71–3.30 Å and the next at 3.80", "energy_from_the_grain_eV": -1.0, "k_mesh": [5, 5, 2], "energy_eV": -478898.22127868125, "stress_GPa": [[1.3158, 0.005, 0.0786], [0.005, 1.346, -0.2067], [0.0786, -0.2067, -0.1172]], "total_site_moment_bohr_magnetons": 0.0, "start_made_by": "relaxation in the learned potential PET-OMat", "start_angstrom": {"symbols": ["Mo", "Mo", "Mo", "Mo", "Mo", "Mo", "Mo", "Mo", "Mo", "Mo", "Mo", "Mo", "Mo", "Mo", "Mo", "Mo", "Mo", "Mo", "Mo", "Mo", "Mo", "Mo", "Mo", "Mo", "Mo", "Mo", "Mo", "Mo", "Mo", "Mo", "Mo", "Mo", "Mo", "Mo", "Mo", "Mo", "Mo", "Mo", "Mo", "Mo", "Mo", "Mo", "Mo", "Mo", "Mo", "Mo", "Mo", "Mo", "Mo", "Mo", "Mo", "Mo", "Mo", "Mo", "Mo", "Mo", "Mo", "Mo", "Mo", "Mo", "Mo", "Mo", "Mo", "Mo", "Mo", "Mo", "Mo", "Mo", "Mo", "Mo", "Mo", "Mo", "Mo", "Mo", "Mo", "Mo", "Mo", "Mo", "Mo", "Mo", "Mo", "Te", "Mo", "Mo", "Mo", "Mo", "Mo", "Mo", "Mo", "Mo", "Mo", "Mo", "Mo", "Mo", "Mo", "Mo"], "cell": [[8.912657, 0.0, 0.0], [4.456328, 7.718587, 0.0], [-1.931076, 0.771859, 22.430559]], "positions": [[-0.89809, 1.567069, 17.299732], [1.412797, 2.728645, 18.503698], [3.635935, 4.023383, 19.208504], [-0.817268, 1.436714, 20.153706], [1.407266, 2.735126, 21.080761], [3.63443, 4.009565, 21.989449], [1.109702, 0.667171, 0.440563], [3.346397, 1.952259, 1.370684], [5.529704, 3.223421, 2.273884], [1.117651, 0.662075, 3.232011], [3.35141, 1.942934, 3.962885], [5.604715, 3.083882, 5.191502], [1.246013, 2.982878, 16.077349], [5.707248, 8.121373, 15.35945], [3.471933, 1.699789, 14.434728], [1.249173, 2.975874, 13.50451], [5.701918, 8.128709, 12.60981], [3.47444, 1.695235, 11.700038], [1.24853, 2.979036, 10.775948], [1.246397, 0.403557, 9.864514], [3.473446, 1.698553, 8.96766], [1.25361, 2.97214, 8.049564], [1.235229, 0.411225, 7.122051], [3.474374, 1.700517, 6.388431], [1.329152, 5.424776, 17.299091], [3.648155, 6.583981, 18.505525], [5.864224, 7.882909, 19.208614], [1.414582, 5.301907, 20.15446], [3.634442, 6.593728, 21.074176], [5.869023, 7.880936, 21.986755], [3.343127, 4.534907, 0.444496], [5.56439, 5.81523, 1.345299], [7.797487, 7.157693, 2.26449], [3.348747, 4.517202, 3.240561], [5.499314, 5.856433, 3.965161], [7.870282, 6.991985, 5.173212], [3.472168, 6.842759, 16.079194], [3.479278, 4.262813, 15.358836], [5.700197, 5.559388, 14.435898], [3.476987, 6.836041, 13.504712], [3.474313, 4.270275, 12.610317], [5.703101, 5.554669, 11.701793], [3.475672, 6.839956, 10.775639], [3.476758, 4.268152, 9.866991], [5.701065, 5.559959, 8.974399], [3.476276, 6.838547, 8.027633], [3.47169, 4.28123, 7.131448], [5.698989, 5.549919, 6.40433], [3.557413, 1.566743, 17.299894], [5.86947, 2.735511, 18.505088], [8.093166, 4.022926, 19.209629], [3.646631, 1.436419, 20.152473], [5.864122, 2.733622, 21.072087], [8.102456, 4.010255, 21.991535], [5.57753, 0.666519, 0.438077], [7.803723, 1.93887, 1.347386], [10.063304, 3.224122, 2.28291], [5.582382, 0.660092, 3.225354], [7.802242, 1.888962, 3.945922], [10.149464, 3.075963, 5.200337], [5.701988, 2.981852, 16.076923], [10.164116, 8.121797, 15.358875], [7.928875, 1.699693, 14.435189], [5.705241, 2.975924, 13.50413], [10.158635, 8.129029, 12.609153], [7.930466, 1.695852, 11.699549], [5.703381, 2.978754, 10.774702], [5.706205, 0.403866, 9.862823], [7.929899, 1.698977, 8.968057], [5.702379, 2.972716, 8.044077], [5.708094, 0.410687, 7.120307], [7.934606, 1.710671, 6.385257], [5.786552, 5.425402, 17.293921], [8.090506, 6.583784, 18.505461], [10.320987, 7.881913, 19.199968], [5.871558, 5.296763, 20.173357], [8.0931, 6.593248, 21.073359], [10.324515, 7.873132, 22.000721], [7.800352, 4.52973, 0.4395], [10.041887, 5.813903, 1.34825], [12.252762, 7.106186, 2.279092], [7.79929, 4.530348, 3.401097], [10.094804, 5.850049, 3.959307], [12.316798, 6.985809, 5.145675], [7.931945, 6.843095, 16.077748], [7.935846, 4.262607, 15.358559], [10.156711, 5.558798, 14.435009], [7.933517, 6.836193, 13.50437], [7.92998, 4.270077, 12.610847], [10.158273, 5.554848, 11.701328], [7.932482, 6.840696, 10.774042], [7.932645, 4.265827, 9.866209], [10.158195, 5.559535, 8.97216], [7.9337, 6.840343, 8.035188], [7.9285, 4.275676, 7.153907], [10.160134, 5.542878, 6.397639]]}, "relaxed_by_dft_angstrom": {"symbols": ["Mo", "Mo", "Mo", "Mo", "Mo", "Mo", "Mo", "Mo", "Mo", "Mo", "Mo", "Mo", "Mo", "Mo", "Mo", "Mo", "Mo", "Mo", "Mo", "Mo", "Mo", "Mo", "Mo", "Mo", "Mo", "Mo", "Mo", "Mo", "Mo", "Mo", "Mo", "Mo", "Mo", "Mo", "Mo", "Mo", "Mo", "Mo", "Mo", "Mo", "Mo", "Mo", "Mo", "Mo", "Mo", "Mo", "Mo", "Mo", "Mo", "Mo", "Mo", "Mo", "Mo", "Mo", "Mo", "Mo", "Mo", "Mo", "Mo", "Mo", "Mo", "Mo", "Mo", "Mo", "Mo", "Mo", "Mo", "Mo", "Mo", "Mo", "Mo", "Mo", "Mo", "Mo", "Mo", "Mo", "Mo", "Mo", "Mo", "Mo", "Mo", "Te", "Mo", "Mo", "Mo", "Mo", "Mo", "Mo", "Mo", "Mo", "Mo", "Mo", "Mo", "Mo", "Mo", "Mo"], "cell": [[8.912657, 0.0, 0.0], [4.456328, 7.718587, 0.0], [-1.931076, 0.771859, 22.430559]], "positions": [[-0.898489, 1.568176, 17.294287], [1.413504, 2.722153, 18.50104], [3.63765, 4.014547, 19.199608], [-0.816922, 1.426847, 20.143593], [1.412494, 2.7251, 21.076921], [3.634843, 3.996933, 21.971098], [1.114136, 0.653696, 0.442173], [3.351356, 1.937638, 1.350151], [5.525788, 3.198412, 2.266312], [1.130771, 0.649869, 3.210219], [3.360753, 1.928879, 3.963053], [5.605502, 3.096565, 5.196605], [1.245121, 2.98656, 16.077792], [5.70632, 8.125031, 15.361181], [3.46802, 1.705556, 14.433312], [1.247205, 2.982128, 13.508729], [5.696756, 8.134729, 12.615972], [3.470351, 1.703839, 11.703773], [1.245606, 2.988556, 10.784668], [1.235776, 0.413233, 9.870206], [3.467914, 1.710568, 8.974344], [1.247891, 2.987016, 8.057973], [1.232009, 0.423629, 7.13464], [3.470831, 1.708351, 6.394633], [1.327912, 5.426953, 17.291704], [3.654108, 6.577049, 18.500758], [5.868412, 7.878668, 19.202972], [1.418678, 5.298901, 20.143478], [3.635916, 6.584704, 21.068343], [5.874163, 7.873644, 21.967597], [3.348557, 4.524322, 0.446483], [5.580444, 5.79785, 1.339104], [7.806415, 7.154667, 2.257001], [3.355147, 4.49738, 3.211651], [5.508496, 5.834871, 3.967981], [7.866247, 6.983359, 5.188966], [3.465785, 6.847815, 16.079014], [3.479114, 4.265679, 15.36008], [5.697484, 5.564336, 14.441867], [3.474367, 6.842473, 13.504018], [3.471272, 4.279228, 12.615601], [5.700994, 5.562025, 11.707159], [3.4699, 6.850542, 10.781084], [3.471409, 4.284991, 9.871674], [5.693636, 5.572388, 8.987673], [3.468698, 6.853148, 8.010053], [3.467533, 4.291582, 7.142829], [5.71004, 5.56164, 6.412551], [3.555373, 1.56843, 17.292371], [5.871717, 2.733927, 18.503169], [8.097598, 4.015139, 19.201482], [3.652938, 1.42717, 20.14183], [5.869255, 2.720232, 21.067706], [8.11301, 3.997259, 21.973614], [5.586014, 0.652062, 0.43849], [7.808774, 1.94626, 1.342515], [10.079752, 3.202642, 2.282421], [5.582844, 0.646246, 3.20482], [7.809363, 1.861494, 3.945174], [10.153121, 3.080161, 5.215359], [5.698428, 2.979411, 16.077231], [10.162517, 8.126127, 15.354237], [7.92756, 1.70553, 14.438851], [5.701375, 2.982494, 13.50708], [10.155902, 8.136062, 12.615636], [7.926837, 1.706539, 11.706011], [5.695571, 2.988094, 10.784015], [5.704906, 0.414163, 9.867947], [7.925757, 1.707722, 8.982577], [5.698015, 2.988115, 8.052805], [5.703423, 0.422484, 7.131398], [7.929108, 1.754301, 6.394961], [5.786202, 5.424704, 17.298824], [8.08786, 6.575867, 18.501149], [10.32443, 7.873888, 19.190068], [5.874174, 5.2892, 20.16615], [8.101673, 6.584222, 21.068329], [10.329915, 7.86322, 22.002237], [7.806479, 4.516051, 0.428358], [10.033903, 5.795761, 1.342204], [12.262512, 7.090015, 2.290193], [7.806755, 4.513444, 3.396753], [10.110266, 5.833379, 3.960637], [12.310055, 6.993164, 5.116673], [7.934114, 6.849689, 16.077086], [7.932555, 4.266197, 15.358892], [10.154316, 5.562411, 14.437638], [7.930336, 6.843189, 13.507193], [7.925412, 4.277185, 12.618341], [10.152309, 5.561717, 11.706461], [7.927539, 6.854383, 10.785291], [7.927552, 4.276851, 9.867927], [10.1555, 5.57086, 8.986226], [7.927811, 6.853514, 8.052694], [7.919614, 4.290115, 7.191104], [10.126852, 5.549873, 6.406856]]}}, {"cell": "Σ3(111) tilt boundary with one Te", "site": "in place of one Mo, 0.1 Å from site 1, with like sites only 2.45 Å apart, 11 neighbours at 2.54–3.06 Å and the next at 4.03", "energy_from_the_grain_eV": -0.835, "k_mesh": [5, 5, 2], "energy_eV": -478898.0507460354, "stress_GPa": [[1.2908, 0.0055, 0.0823], [0.0055, 1.2918, -0.0938], [0.0823, -0.0938, -0.2902]], "total_site_moment_bohr_magnetons": 0.0, "start_made_by": "relaxation in the learned potential PET-OMat", "start_angstrom": {"symbols": ["Mo", "Mo", "Mo", "Mo", "Mo", "Mo", "Mo", "Mo", "Mo", "Mo", "Mo", "Mo", "Mo", "Mo", "Mo", "Mo", "Mo", "Mo", "Mo", "Mo", "Mo", "Mo", "Mo", "Mo", "Mo", "Mo", "Mo", "Mo", "Mo", "Mo", "Mo", "Mo", "Mo", "Mo", "Mo", "Mo", "Mo", "Mo", "Mo", "Mo", "Mo", "Mo", "Mo", "Mo", "Mo", "Mo", "Mo", "Mo", "Mo", "Mo", "Mo", "Mo", "Mo", "Mo", "Mo", "Mo", "Mo", "Mo", "Mo", "Mo", "Mo", "Mo", "Mo", "Mo", "Mo", "Mo", "Mo", "Mo", "Mo", "Mo", "Mo", "Mo", "Mo", "Mo", "Mo", "Mo", "Mo", "Mo", "Mo", "Mo", "Mo", "Mo", "Te", "Mo", "Mo", "Mo", "Mo", "Mo", "Mo", "Mo", "Mo", "Mo", "Mo", "Mo", "Mo", "Mo"], "cell": [[8.912657, 0.0, 0.0], [4.456328, 7.718587, 0.0], [-1.931076, 0.771859, 22.430559]], "positions": [[-0.897883, 1.563467, 17.30009], [1.422037, 2.705259, 18.501569], [3.647118, 4.001246, 19.202611], [-0.801179, 1.41426, 20.151278], [1.415493, 2.706565, 21.079166], [3.65413, 3.987766, 21.978422], [1.129947, 0.641559, 0.48064], [3.354217, 1.917608, 1.347896], [5.585482, 3.217657, 2.273255], [1.136076, 0.631555, 3.244035], [3.369621, 1.928229, 3.938907], [5.636531, 3.112845, 5.176608], [1.238596, 3.000147, 16.081208], [5.699109, 8.139442, 15.364296], [3.462943, 1.719422, 14.438633], [1.239249, 2.994659, 13.508898], [5.691532, 8.150827, 12.614224], [3.464273, 1.719157, 11.70498], [1.236267, 3.003808, 10.781814], [1.235561, 0.43075, 9.876887], [3.460001, 1.726344, 8.97143], [1.235811, 2.999785, 8.060275], [1.226775, 0.447653, 7.135045], [3.450962, 1.715102, 6.386855], [1.331009, 5.422743, 17.300431], [3.651977, 6.567053, 18.501883], [5.877423, 7.859387, 19.205784], [1.427147, 5.273121, 20.145996], [3.64841, 6.573424, 21.079424], [5.881216, 7.847025, 21.97008], [3.363653, 4.497618, 0.450378], [5.59002, 5.789896, 1.348641], [7.794486, 7.085117, 2.280517], [3.423809, 4.457905, 3.209574], [5.586986, 5.775529, 3.941018], [7.818001, 6.99183, 5.207981], [3.465802, 6.857959, 16.081166], [3.471695, 4.279686, 15.363525], [5.691287, 5.578656, 14.438811], [3.469221, 6.85691, 13.508735], [3.464516, 4.291196, 12.615537], [5.691175, 5.576463, 11.7051], [3.464507, 6.863343, 10.78069], [3.466219, 4.289622, 9.872532], [5.688237, 5.585424, 8.969766], [3.464553, 6.863847, 8.055144], [3.459785, 4.300936, 7.125311], [5.689808, 5.59867, 6.38941], [3.558691, 1.564413, 17.300306], [5.881626, 2.705442, 18.501588], [8.103538, 4.003269, 19.20481], [3.655222, 1.415167, 20.145878], [5.881871, 2.706129, 21.079195], [8.110476, 3.985991, 21.973668], [5.585879, 0.648562, 0.447192], [7.825871, 1.917985, 1.348391], [10.040678, 3.197118, 2.290059], [5.58889, 0.687342, 3.202038], [7.802381, 1.929704, 3.938102], [10.09763, 3.034799, 5.216794], [5.694062, 2.999509, 16.081494], [10.156514, 8.139631, 15.362757], [7.919678, 1.719097, 14.439686], [5.695671, 2.996639, 13.507618], [10.148401, 8.15191, 12.615451], [7.918607, 1.718852, 11.705523], [5.691804, 3.004652, 10.779847], [5.692034, 0.433262, 9.872269], [7.916362, 1.726312, 8.973493], [5.691398, 3.005912, 8.036893], [5.687164, 0.44721, 7.14336], [7.924499, 1.718303, 6.384337], [5.786074, 5.422274, 17.300363], [8.107755, 6.565675, 18.490219], [10.329904, 7.859529, 19.205474], [5.883003, 5.272749, 20.14644], [8.105379, 6.567311, 21.070665], [10.339348, 7.846935, 21.971975], [7.808835, 4.497827, 0.449104], [10.045323, 5.782122, 1.309182], [12.285919, 7.085097, 2.285489], [7.765974, 4.465603, 3.208009], [10.050924, 5.786051, 3.952821], [12.376579, 6.991966, 5.207675], [7.923071, 6.858898, 16.075076], [7.927666, 4.279209, 15.363403], [10.147629, 5.578512, 14.436371], [7.922021, 6.85694, 13.50544], [7.919049, 4.290791, 12.615534], [10.148045, 5.577707, 11.714041], [7.920032, 6.863654, 10.780338], [7.918027, 4.289579, 9.87328], [10.145329, 5.582472, 9.001732], [7.919352, 6.863564, 8.05532], [7.911623, 4.299431, 7.132839], [10.147793, 5.567599, 6.462905]]}, "relaxed_by_dft_angstrom": {"symbols": ["Mo", "Mo", "Mo", "Mo", "Mo", "Mo", "Mo", "Mo", "Mo", "Mo", "Mo", "Mo", "Mo", "Mo", "Mo", "Mo", "Mo", "Mo", "Mo", "Mo", "Mo", "Mo", "Mo", "Mo", "Mo", "Mo", "Mo", "Mo", "Mo", "Mo", "Mo", "Mo", "Mo", "Mo", "Mo", "Mo", "Mo", "Mo", "Mo", "Mo", "Mo", "Mo", "Mo", "Mo", "Mo", "Mo", "Mo", "Mo", "Mo", "Mo", "Mo", "Mo", "Mo", "Mo", "Mo", "Mo", "Mo", "Mo", "Mo", "Mo", "Mo", "Mo", "Mo", "Mo", "Mo", "Mo", "Mo", "Mo", "Mo", "Mo", "Mo", "Mo", "Mo", "Mo", "Mo", "Mo", "Mo", "Mo", "Mo", "Mo", "Mo", "Mo", "Te", "Mo", "Mo", "Mo", "Mo", "Mo", "Mo", "Mo", "Mo", "Mo", "Mo", "Mo", "Mo", "Mo"], "cell": [[8.912657, 0.0, 0.0], [4.456328, 7.718587, 0.0], [-1.931076, 0.771859, 22.430559]], "positions": [[-0.898293, 1.56439, 17.298376], [1.422431, 2.695266, 18.497271], [3.649594, 3.996111, 19.205547], [-0.799167, 1.408851, 20.148545], [1.416375, 2.706377, 21.079317], [3.655257, 3.986116, 21.97449], [1.132061, 0.63835, 0.488012], [3.341561, 1.915854, 1.344982], [5.586936, 3.218535, 2.250673], [1.134387, 0.633539, 3.283101], [3.386312, 1.941351, 3.947706], [5.637039, 3.115075, 5.148762], [1.23798, 3.005856, 16.081705], [5.697961, 8.142709, 15.369872], [3.460375, 1.722336, 14.445682], [1.238835, 2.996221, 13.511675], [5.689071, 8.153614, 12.617393], [3.462131, 1.71915, 11.705249], [1.234245, 3.006689, 10.786547], [1.234466, 0.430925, 9.877212], [3.457909, 1.722623, 8.987083], [1.235215, 3.001341, 8.060268], [1.227539, 0.441765, 7.141818], [3.4491, 1.709288, 6.395324], [1.330099, 5.422926, 17.293392], [3.655736, 6.563488, 18.498587], [5.878701, 7.855375, 19.217864], [1.430118, 5.268108, 20.133758], [3.648076, 6.569358, 21.079736], [5.880635, 7.845611, 21.960051], [3.36742, 4.49547, 0.445721], [5.587566, 5.80087, 1.346875], [7.798939, 7.084137, 2.300633], [3.422254, 4.4632, 3.180981], [5.587469, 5.760307, 3.955935], [7.846642, 6.979764, 5.22158], [3.463236, 6.860753, 16.081976], [3.472161, 4.282166, 15.365949], [5.689339, 5.583802, 14.445135], [3.468346, 6.858543, 13.511989], [3.462554, 4.293577, 12.621064], [5.690262, 5.578859, 11.705953], [3.460847, 6.864387, 10.785854], [3.464455, 4.289118, 9.874144], [5.689102, 5.585013, 8.988232], [3.460719, 6.860446, 8.059391], [3.475491, 4.289739, 7.138238], [5.692002, 5.600889, 6.405542], [3.55873, 1.563117, 17.300616], [5.885441, 2.697666, 18.498152], [8.105404, 4.000019, 19.209818], [3.657343, 1.411376, 20.133168], [5.883279, 2.704314, 21.079526], [8.111967, 3.980688, 21.964435], [5.586002, 0.651552, 0.440801], [7.836503, 1.914348, 1.344488], [10.040909, 3.197985, 2.299892], [5.585249, 0.701984, 3.165426], [7.789275, 1.941615, 3.941615], [10.098686, 3.073166, 5.215189], [5.691543, 3.004598, 16.081566], [10.155693, 8.143318, 15.365743], [7.918799, 1.722833, 14.446332], [5.694441, 2.998577, 13.508477], [10.147113, 8.153879, 12.620554], [7.918888, 1.718785, 11.705375], [5.690032, 3.006285, 10.783713], [5.691621, 0.433128, 9.873997], [7.919311, 1.723064, 8.987762], [5.691043, 3.002996, 8.037284], [5.688419, 0.454785, 7.157009], [7.925814, 1.714625, 6.38765], [5.787366, 5.423136, 17.298546], [8.109608, 6.559727, 18.48398], [10.331519, 7.855109, 19.212299], [5.884438, 5.267952, 20.134259], [8.106202, 6.565047, 21.06199], [10.343274, 7.845492, 21.96191], [7.806196, 4.496497, 0.443451], [10.042329, 5.786709, 1.261591], [12.284068, 7.085061, 2.297793], [7.759425, 4.470216, 3.177252], [10.053416, 5.787235, 3.91671], [12.347862, 6.979214, 5.212177], [7.922105, 6.862068, 16.072061], [7.925998, 4.280975, 15.365803], [10.145714, 5.58298, 14.443012], [7.921491, 6.858511, 13.507656], [7.917806, 4.293283, 12.620766], [10.147153, 5.578658, 11.708279], [7.920455, 6.864421, 10.78586], [7.917744, 4.288453, 9.874613], [10.14598, 5.579367, 9.008234], [7.925407, 6.85876, 8.060724], [7.899724, 4.288294, 7.145217], [10.148938, 5.567073, 6.44294]]}}, {"cell": "clean Σ5(310) tilt boundary", "k_mesh": [4, 3, 2], "energy_eV": -536478.7036538422, "stress_GPa": [[3.341, 0.0, -0.0], [0.0, 1.9473, -0.0], [-0.0, -0.0, 0.4191]], "total_site_moment_bohr_magnetons": 0.0, "start_made_by": "relaxation in the learned potential PET-OMat", "start_angstrom": {"symbols": ["Mo", "Mo", "Mo", "Mo", "Mo", "Mo", "Mo", "Mo", "Mo", "Mo", "Mo", "Mo", "Mo", "Mo", "Mo", "Mo", "Mo", "Mo", "Mo", "Mo", "Mo", "Mo", "Mo", "Mo", "Mo", "Mo", "Mo", "Mo", "Mo", "Mo", "Mo", "Mo", "Mo", "Mo", "Mo", "Mo", "Mo", "Mo", "Mo", "Mo", "Mo", "Mo", "Mo", "Mo", "Mo", "Mo", "Mo", "Mo", "Mo", "Mo", "Mo", "Mo", "Mo", "Mo", "Mo", "Mo", "Mo", "Mo", "Mo", "Mo", "Mo", "Mo", "Mo", "Mo", "Mo", "Mo", "Mo", "Mo", "Mo", "Mo", "Mo", "Mo", "Mo", "Mo", "Mo", "Mo", "Mo", "Mo", "Mo", "Mo", "Mo", "Mo", "Mo", "Mo", "Mo", "Mo", "Mo", "Mo", "Mo", "Mo", "Mo", "Mo", "Mo", "Mo", "Mo", "Mo", "Mo", "Mo", "Mo", "Mo", "Mo", "Mo", "Mo", "Mo", "Mo", "Mo", "Mo", "Mo"], "cell": [[9.4533, 0.0, 0.0], [0.0, 9.964653, 0.0], [0.0, 0.0, 18.447028]], "positions": [[1.595761, 3.231498, 14.533209], [3.253524, 1.236072, 15.439747], [3.229547, 4.246029, 16.446156], [1.664673, 2.236497, 17.459469], [0.089123, 0.262707, 18.42249], [3.229547, 3.235501, 0.988775], [1.677974, 1.263132, 1.995184], [1.595761, 4.250032, 2.901722], [3.5426, 2.213315, 4.105708], [1.96705, 0.285889, 13.329222], [2.338338, 3.231498, 12.125236], [0.680576, 1.236072, 11.218698], [3.855652, 4.246029, 10.212289], [2.269427, 2.236497, 9.198976], [0.693877, 0.262707, 8.235955], [3.855652, 3.235501, 7.222642], [2.256126, 1.263132, 6.216233], [2.338338, 4.250032, 5.309695], [3.171311, 8.213825, 14.533209], [4.829074, 6.218399, 15.439747], [4.805097, 9.228356, 16.446156], [3.240223, 7.218823, 17.459469], [1.664673, 5.245033, 18.42249], [4.805097, 8.217828, 0.988775], [3.253524, 6.245458, 1.995184], [3.171311, 9.232358, 2.901722], [5.11815, 7.195641, 4.105708], [3.5426, 5.268216, 13.329222], [3.913888, 8.213825, 12.125236], [2.256126, 6.218399, 11.218698], [5.431202, 9.228356, 10.212289], [3.844977, 7.218823, 9.198976], [2.269427, 5.245033, 8.235955], [5.431202, 8.217828, 7.222642], [3.831676, 6.245458, 6.216233], [3.913888, 9.232358, 5.309695], [4.746861, 3.231498, 14.533209], [6.404624, 1.236072, 15.439747], [6.380647, 4.246029, 16.446156], [4.815773, 2.236497, 17.459469], [3.240223, 0.262707, 18.42249], [6.380647, 3.235501, 0.988775], [4.829074, 1.263132, 1.995184], [4.746861, 4.250032, 2.901722], [6.6937, 2.213315, 4.105708], [5.11815, 0.285889, 13.329222], [5.489438, 3.231498, 12.125236], [3.831676, 1.236072, 11.218698], [7.006752, 4.246029, 10.212289], [5.420527, 2.236497, 9.198976], [3.844977, 0.262707, 8.235955], [7.006752, 3.235501, 7.222642], [5.407226, 1.263132, 6.216233], [5.489438, 4.250032, 5.309695], [6.322411, 8.213825, 14.533209], [7.980174, 6.218399, 15.439747], [7.956197, 9.228356, 16.446156], [6.391323, 7.218823, 17.459469], [4.815773, 5.245033, 18.42249], [7.956197, 8.217828, 0.988775], [6.404624, 6.245458, 1.995184], [6.322411, 9.232358, 2.901722], [8.26925, 7.195641, 4.105708], [6.6937, 5.268216, 13.329222], [7.064988, 8.213825, 12.125236], [5.407226, 6.218399, 11.218698], [8.582302, 9.228356, 10.212289], [6.996077, 7.218823, 9.198976], [5.420527, 5.245033, 8.235955], [8.582302, 8.217828, 7.222642], [6.982776, 6.245458, 6.216233], [7.064988, 9.232358, 5.309695], [7.897961, 3.231498, 14.533209], [0.102424, 1.236072, 15.439747], [0.078447, 4.246029, 16.446156], [7.966873, 2.236497, 17.459469], [6.391323, 0.262707, 18.42249], [0.078447, 3.235501, 0.988775], [7.980174, 1.263132, 1.995184], [7.897961, 4.250032, 2.901722], [0.3915, 2.213315, 4.105708], [8.26925, 0.285889, 13.329222], [8.640538, 3.231498, 12.125236], [6.982776, 1.236072, 11.218698], [0.704552, 4.246029, 10.212289], [8.571627, 2.236497, 9.198976], [6.996077, 0.262707, 8.235955], [0.704552, 3.235501, 7.222642], [8.558326, 1.263132, 6.216233], [8.640538, 4.250032, 5.309695], [0.020211, 8.213825, 14.533209], [1.677974, 6.218399, 15.439747], [1.653997, 9.228356, 16.446156], [0.089123, 7.218823, 17.459469], [7.966873, 5.245033, 18.42249], [1.653997, 8.217828, 0.988775], [0.102424, 6.245458, 1.995184], [0.020211, 9.232358, 2.901722], [1.96705, 7.195641, 4.105708], [0.3915, 5.268216, 13.329222], [0.762788, 8.213825, 12.125236], [8.558326, 6.218399, 11.218698], [2.280102, 9.228356, 10.212289], [0.693877, 7.218823, 9.198976], [8.571627, 5.245033, 8.235955], [2.280102, 8.217828, 7.222642], [0.680576, 6.245458, 6.216233], [0.762788, 9.232358, 5.309695]]}, "relaxed_by_dft_angstrom": {"symbols": ["Mo", "Mo", "Mo", "Mo", "Mo", "Mo", "Mo", "Mo", "Mo", "Mo", "Mo", "Mo", "Mo", "Mo", "Mo", "Mo", "Mo", "Mo", "Mo", "Mo", "Mo", "Mo", "Mo", "Mo", "Mo", "Mo", "Mo", "Mo", "Mo", "Mo", "Mo", "Mo", "Mo", "Mo", "Mo", "Mo", "Mo", "Mo", "Mo", "Mo", "Mo", "Mo", "Mo", "Mo", "Mo", "Mo", "Mo", "Mo", "Mo", "Mo", "Mo", "Mo", "Mo", "Mo", "Mo", "Mo", "Mo", "Mo", "Mo", "Mo", "Mo", "Mo", "Mo", "Mo", "Mo", "Mo", "Mo", "Mo", "Mo", "Mo", "Mo", "Mo", "Mo", "Mo", "Mo", "Mo", "Mo", "Mo", "Mo", "Mo", "Mo", "Mo", "Mo", "Mo", "Mo", "Mo", "Mo", "Mo", "Mo", "Mo", "Mo", "Mo", "Mo", "Mo", "Mo", "Mo", "Mo", "Mo", "Mo", "Mo", "Mo", "Mo", "Mo", "Mo", "Mo", "Mo", "Mo", "Mo"], "cell": [[9.4533, 0.0, 0.0], [0.0, 9.964653, 0.0], [0.0, 0.0, 18.447028]], "positions": [[1.545399, 3.231397, 14.525687], [3.215386, 1.236383, 15.444027], [3.210681, 4.246553, 16.451432], [1.638104, 2.239576, 17.453276], [0.062554, 0.259628, 18.428683], [3.210681, 3.234977, 0.983498], [1.639836, 1.262821, 1.990903], [1.545399, 4.250133, 2.909244], [3.5426, 2.216938, 4.105708], [1.96705, 0.282266, 13.329222], [2.388701, 3.231397, 12.132758], [0.718713, 1.236383, 11.214417], [3.874518, 4.246553, 10.207012], [2.295996, 2.239576, 9.205169], [0.720446, 0.259628, 8.229762], [3.874518, 3.234977, 7.227918], [2.294263, 1.262821, 6.220513], [2.388701, 4.250133, 5.302173], [3.120949, 8.213724, 14.525687], [4.790936, 6.218709, 15.444027], [4.786231, 9.22888, 16.451432], [3.213654, 7.221902, 17.453276], [1.638104, 5.241955, 18.428683], [4.786231, 8.217304, 0.983498], [3.215386, 6.245147, 1.990903], [3.120949, 9.23246, 2.909244], [5.11815, 7.199264, 4.105708], [3.5426, 5.264593, 13.329222], [3.964251, 8.213724, 12.132758], [2.294263, 6.218709, 11.214417], [5.450068, 9.22888, 10.207012], [3.871546, 7.221902, 9.205169], [2.295996, 5.241955, 8.229762], [5.450068, 8.217304, 7.227918], [3.869813, 6.245147, 6.220513], [3.964251, 9.23246, 5.302173], [4.696499, 3.231397, 14.525687], [6.366486, 1.236383, 15.444027], [6.361781, 4.246553, 16.451432], [4.789204, 2.239576, 17.453276], [3.213654, 0.259628, 18.428683], [6.361781, 3.234977, 0.983498], [4.790936, 1.262821, 1.990903], [4.696499, 4.250133, 2.909244], [6.6937, 2.216938, 4.105708], [5.11815, 0.282266, 13.329222], [5.539801, 3.231397, 12.132758], [3.869813, 1.236383, 11.214417], [7.025618, 4.246553, 10.207012], [5.447096, 2.239576, 9.205169], [3.871546, 0.259628, 8.229762], [7.025618, 3.234977, 7.227918], [5.445363, 1.262821, 6.220513], [5.539801, 4.250133, 5.302173], [6.272049, 8.213724, 14.525687], [7.942036, 6.218709, 15.444027], [7.937331, 9.22888, 16.451432], [6.364754, 7.221902, 17.453276], [4.789204, 5.241955, 18.428683], [7.937331, 8.217304, 0.983498], [6.366486, 6.245147, 1.990903], [6.272049, 9.23246, 2.909244], [8.26925, 7.199264, 4.105708], [6.6937, 5.264593, 13.329222], [7.115351, 8.213724, 12.132758], [5.445363, 6.218709, 11.214417], [8.601168, 9.22888, 10.207012], [7.022646, 7.221902, 9.205169], [5.447096, 5.241955, 8.229762], [8.601168, 8.217304, 7.227918], [7.020913, 6.245147, 6.220513], [7.115351, 9.23246, 5.302173], [7.847599, 3.231397, 14.525687], [0.064286, 1.236383, 15.444027], [0.059581, 4.246553, 16.451432], [7.940304, 2.239576, 17.453276], [6.364754, 0.259628, 18.428683], [0.059581, 3.234977, 0.983498], [7.942036, 1.262821, 1.990903], [7.847599, 4.250133, 2.909244], [0.3915, 2.216938, 4.105708], [8.26925, 0.282266, 13.329222], [8.690901, 3.231397, 12.132758], [7.020913, 1.236383, 11.214417], [0.723418, 4.246553, 10.207012], [8.598196, 2.239576, 9.205169], [7.022646, 0.259628, 8.229762], [0.723418, 3.234977, 7.227918], [8.596463, 1.262821, 6.220513], [8.690901, 4.250133, 5.302173], [-0.030151, 8.213724, 14.525687], [1.639836, 6.218709, 15.444027], [1.635131, 9.22888, 16.451432], [0.062554, 7.221902, 17.453276], [7.940304, 5.241955, 18.428683], [1.635131, 8.217304, 0.983498], [0.064286, 6.245147, 1.990903], [-0.030151, 9.23246, 2.909244], [1.96705, 7.199264, 4.105708], [0.3915, 5.264593, 13.329222], [0.813151, 8.213724, 12.132758], [8.596463, 6.218709, 11.214417], [2.298968, 9.22888, 10.207012], [0.720446, 7.221902, 9.205169], [8.598196, 5.241955, 8.229762], [2.298968, 8.217304, 7.227918], [0.718713, 6.245147, 6.220513], [0.813151, 9.23246, 5.302173]]}}, {"cell": "Σ5(310) tilt boundary with one Te", "site": "in place of one Mo, 0.2 Å from site 1, 14 neighbours at 2.66–3.42 Å and the next at 4.08", "energy_from_the_grain_eV": -1.208, "k_mesh": [4, 3, 2], "energy_eV": -538505.6333659868, "stress_GPa": [[2.9221, -0.0, -0.0889], [-0.0, 1.4142, -0.0], [-0.0889, -0.0, -0.7451]], "total_site_moment_bohr_magnetons": 0.0, "start_made_by": "relaxation in the learned potential PET-OMat", "start_angstrom": {"symbols": ["Mo", "Mo", "Mo", "Mo", "Mo", "Mo", "Mo", "Mo", "Mo", "Mo", "Mo", "Mo", "Mo", "Mo", "Mo", "Mo", "Mo", "Mo", "Mo", "Mo", "Mo", "Mo", "Mo", "Mo", "Mo", "Mo", "Mo", "Mo", "Mo", "Mo", "Mo", "Mo", "Mo", "Mo", "Mo", "Mo", "Mo", "Mo", "Mo", "Mo", "Mo", "Mo", "Mo", "Mo", "Te", "Mo", "Mo", "Mo", "Mo", "Mo", "Mo", "Mo", "Mo", "Mo", "Mo", "Mo", "Mo", "Mo", "Mo", "Mo", "Mo", "Mo", "Mo", "Mo", "Mo", "Mo", "Mo", "Mo", "Mo", "Mo", "Mo", "Mo", "Mo", "Mo", "Mo", "Mo", "Mo", "Mo", "Mo", "Mo", "Mo", "Mo", "Mo", "Mo", "Mo", "Mo", "Mo", "Mo", "Mo", "Mo", "Mo", "Mo", "Mo", "Mo", "Mo", "Mo", "Mo", "Mo", "Mo", "Mo", "Mo", "Mo", "Mo", "Mo", "Mo", "Mo", "Mo", "Mo"], "cell": [[9.4533, 0.0, 0.0], [0.0, 9.964653, 0.0], [0.0, 0.0, 18.447028]], "positions": [[1.53925, 3.238126, 14.527442], [3.208479, 1.241188, 15.445573], [3.198871, 4.255288, 16.447796], [1.625281, 2.246104, 17.452412], [0.063119, 0.258348, 18.41481], [3.185629, 3.24292, 0.972709], [1.618333, 1.266946, 1.990254], [1.524137, 4.252208, 2.91631], [3.510281, 2.213899, 4.082469], [1.968191, 0.289281, 13.334997], [2.397134, 3.238126, 12.142553], [0.727904, 1.241188, 11.224421], [3.887085, 4.253442, 10.216961], [2.311102, 2.246104, 9.217583], [0.735251, 0.262129, 8.23951], [3.894911, 3.245797, 7.240056], [2.31805, 1.266946, 6.232712], [2.412246, 4.252208, 5.306657], [3.116767, 8.21907, 14.530805], [4.784722, 6.225675, 15.442828], [4.777043, 9.232243, 16.450498], [3.201988, 7.22697, 17.456783], [1.624039, 5.248603, 18.432561], [4.775484, 8.214577, 0.982282], [3.207309, 6.237804, 1.996522], [3.111992, 9.228569, 2.918558], [5.113606, 7.19322, 4.113875], [3.542632, 5.274188, 13.333148], [3.968882, 8.217799, 12.139142], [2.302015, 6.224142, 11.221943], [5.460018, 9.233108, 10.218947], [3.882126, 7.226373, 9.21212], [2.312345, 5.248603, 8.237434], [5.461774, 8.215517, 7.240889], [3.884297, 6.245926, 6.22654], [3.980682, 9.23617, 5.312405], [4.688007, 3.238855, 14.523344], [6.361256, 1.243446, 15.438283], [6.351683, 4.253933, 16.449318], [4.77096, 2.246861, 17.428311], [3.201132, 0.262129, 18.430485], [6.323606, 3.261922, 0.933326], [4.74762, 1.259514, 1.929391], [4.660528, 4.274247, 2.89513], [6.694841, 2.035424, 4.111483], [5.118089, 0.285154, 13.33324], [5.548111, 3.240223, 12.146189], [3.876566, 1.241935, 11.226858], [7.037999, 4.253933, 10.220676], [5.458157, 2.249, 9.239712], [3.873265, 0.258348, 8.255185], [7.066076, 3.261922, 7.28964], [5.461179, 1.273903, 6.329746], [5.576113, 4.24558, 5.315769], [6.268, 8.217842, 14.527696], [7.937555, 6.225358, 15.447283], [7.929663, 9.233108, 16.451047], [6.356088, 7.226423, 17.45224], [4.771419, 5.254207, 18.416925], [7.927908, 8.215517, 0.982077], [6.360784, 6.242817, 1.990116], [6.263553, 9.191874, 2.895559], [8.276077, 7.19322, 4.109092], [6.694841, 5.275644, 13.334997], [7.121684, 8.217842, 12.142299], [5.452128, 6.225358, 11.222711], [8.612639, 9.232243, 10.219496], [7.033595, 7.226423, 9.217755], [5.458544, 5.248973, 8.242447], [8.614197, 8.214577, 7.240684], [7.028899, 6.242817, 6.23285], [7.12613, 9.191874, 5.327407], [7.841573, 3.240223, 14.523806], [0.059817, 1.241935, 15.443136], [0.049296, 4.253442, 16.453033], [7.931527, 2.249, 17.430283], [6.353753, 0.264312, 18.409126], [0.041471, 3.245797, 0.98291], [7.928504, 1.273903, 1.89322], [7.81357, 4.24558, 2.907198], [0.426102, 2.213899, 4.140498], [8.271594, 0.285154, 13.336755], [8.701677, 3.238855, 12.146651], [7.028427, 1.243446, 11.231711], [0.737511, 4.255288, 10.222198], [8.618724, 2.246861, 9.241684], [7.03593, 0.264312, 8.260869], [0.750753, 3.24292, 7.250257], [8.642062, 1.259514, 6.293575], [8.729155, 4.274247, 5.327837], [-0.032498, 8.217799, 14.530853], [1.634368, 6.224142, 15.448051], [1.627432, 9.230061, 16.44276], [0.054258, 7.226373, 17.457875], [7.93114, 5.248973, 18.427548], [1.622949, 8.232162, 0.985479], [0.052086, 6.245926, 1.996426], [-0.044299, 9.23617, 2.910562], [1.968191, 7.198564, 4.111483], [0.393751, 5.274188, 13.336847], [0.819617, 8.21907, 12.139189], [8.604961, 6.225675, 11.227166], [2.308949, 9.230061, 10.227234], [0.734395, 7.22697, 9.213212], [8.618264, 5.254207, 8.25307], [2.313433, 8.232162, 7.237487], [0.729073, 6.237804, 6.226444], [0.824392, 9.228569, 5.304409]]}, "relaxed_by_dft_angstrom": {"symbols": ["Mo", "Mo", "Mo", "Mo", "Mo", "Mo", "Mo", "Mo", "Mo", "Mo", "Mo", "Mo", "Mo", "Mo", "Mo", "Mo", "Mo", "Mo", "Mo", "Mo", "Mo", "Mo", "Mo", "Mo", "Mo", "Mo", "Mo", "Mo", "Mo", "Mo", "Mo", "Mo", "Mo", "Mo", "Mo", "Mo", "Mo", "Mo", "Mo", "Mo", "Mo", "Mo", "Mo", "Mo", "Te", "Mo", "Mo", "Mo", "Mo", "Mo", "Mo", "Mo", "Mo", "Mo", "Mo", "Mo", "Mo", "Mo", "Mo", "Mo", "Mo", "Mo", "Mo", "Mo", "Mo", "Mo", "Mo", "Mo", "Mo", "Mo", "Mo", "Mo", "Mo", "Mo", "Mo", "Mo", "Mo", "Mo", "Mo", "Mo", "Mo", "Mo", "Mo", "Mo", "Mo", "Mo", "Mo", "Mo", "Mo", "Mo", "Mo", "Mo", "Mo", "Mo", "Mo", "Mo", "Mo", "Mo", "Mo", "Mo", "Mo", "Mo", "Mo", "Mo", "Mo", "Mo", "Mo", "Mo"], "cell": [[9.4533, 0.0, 0.0], [0.0, 9.964653, 0.0], [0.0, 0.0, 18.447028]], "positions": [[1.537244, 3.23929, 14.52262], [3.212512, 1.238845, 15.444981], [3.199161, 4.254852, 16.444764], [1.629394, 2.246973, 17.445697], [0.067718, 0.256429, 18.406323], [3.183274, 3.248613, 0.967928], [1.635052, 1.269568, 1.987117], [1.5312, 4.253695, 2.910919], [3.491743, 2.218506, 4.074764], [1.968191, 0.288501, 13.334997], [2.399139, 3.23929, 12.147375], [0.723871, 1.238845, 11.225014], [3.88417, 4.249886, 10.218904], [2.306988, 2.246973, 9.224298], [0.728623, 0.265144, 8.241951], [3.894945, 3.235041, 7.235885], [2.301331, 1.269568, 6.23585], [2.405183, 4.253695, 5.312048], [3.114932, 8.218996, 14.530108], [4.789819, 6.222256, 15.446817], [4.778692, 9.230631, 16.447878], [3.205143, 7.228403, 17.458526], [1.625779, 5.247698, 18.432472], [4.783086, 8.216058, 0.986441], [3.223297, 6.239254, 1.996188], [3.129392, 9.23222, 2.924463], [5.104833, 7.206683, 4.102714], [3.544217, 5.280085, 13.33278], [3.969738, 8.218362, 12.142845], [2.298281, 6.22175, 11.221894], [5.461147, 9.231187, 10.223101], [3.88051, 7.222113, 9.215207], [2.310604, 5.247698, 8.237522], [5.457247, 8.216543, 7.238627], [3.875981, 6.239542, 6.229237], [3.955138, 9.235527, 5.322136], [4.687828, 3.242832, 14.520252], [6.364352, 1.242781, 15.435164], [6.354118, 4.252904, 16.448106], [4.775616, 2.248739, 17.425748], [3.20776, 0.265144, 18.428043], [6.319876, 3.258451, 0.940987], [4.76656, 1.26888, 1.929018], [4.669025, 4.268407, 2.899943], [6.694841, 2.042102, 4.111483], [5.118482, 0.287627, 13.332417], [5.549104, 3.242287, 12.148352], [3.871319, 1.24054, 11.229157], [7.035565, 4.252904, 10.221888], [5.453747, 2.246913, 9.243786], [3.868664, 0.256429, 8.263672], [7.069806, 3.258451, 7.281979], [5.447339, 1.262845, 6.333175], [5.550619, 4.242604, 5.328568], [6.264079, 8.217152, 14.523966], [7.941557, 6.225318, 15.446606], [7.928536, 9.231187, 16.446893], [6.358775, 7.226916, 17.450913], [4.775151, 5.257917, 18.418121], [7.932436, 8.216543, 0.98434], [6.375248, 6.239636, 1.993346], [6.275973, 9.191329, 2.895488], [8.28485, 7.206683, 4.120253], [6.694841, 5.277057, 13.334997], [7.125604, 8.217152, 12.146029], [5.448126, 6.225318, 11.223389], [8.610991, 9.230631, 10.222117], [7.030908, 7.226916, 9.219081], [5.45588, 5.251826, 8.246155], [8.606597, 8.216058, 7.236525], [7.014435, 6.239636, 6.22962], [7.113709, 9.191329, 5.327479], [7.840579, 3.242287, 14.521642], [0.065064, 1.24054, 15.440837], [0.052213, 4.249886, 16.45109], [7.935936, 2.246913, 17.426209], [6.362672, 0.261226, 18.404125], [0.041438, 3.235041, 0.987082], [7.942344, 1.262845, 1.889792], [7.839064, 4.242604, 2.894399], [0.44464, 2.218506, 4.148203], [8.2712, 0.287627, 13.337577], [8.701855, 3.242832, 12.149743], [7.025331, 1.242781, 11.234831], [0.737222, 4.254852, 10.22523], [8.614067, 2.248739, 9.244246], [7.027011, 0.261226, 8.26587], [0.753109, 3.248613, 7.255038], [8.623123, 1.26888, 6.293949], [8.720658, 4.268407, 5.323024], [-0.033355, 8.218362, 14.52715], [1.638102, 6.22175, 15.4481], [1.627496, 9.230122, 16.443003], [0.055872, 7.222113, 17.454788], [7.933803, 5.251826, 18.423839], [1.627734, 8.230251, 0.987941], [0.060402, 6.239542, 1.993729], [-0.018755, 9.235527, 2.90083], [1.968191, 7.197845, 4.111483], [0.392166, 5.280085, 13.337215], [0.821451, 8.218996, 12.139886], [8.599864, 6.222256, 11.223177], [2.308887, 9.230122, 10.226992], [0.73124, 7.228403, 9.211468], [8.614532, 5.257917, 8.251874], [2.308649, 8.230251, 7.235025], [0.713086, 6.239254, 6.226778], [0.806991, 9.23222, 5.298504]]}}, {"cell": "Σ5(310) tilt boundary with one Te", "site": "in place of one Mo, 0.1 Å from site 2, with like sites only 2.54 Å apart, 13 neighbours at 2.60–3.47 Å and the next at 3.99", "energy_from_the_grain_eV": -0.992, "k_mesh": [4, 3, 2], "energy_eV": -538505.4232324971, "stress_GPa": [[2.7664, -0.0125, 0.1847], [-0.0125, 1.4716, 0.1698], [0.1847, 0.1698, -0.5803]], "total_site_moment_bohr_magnetons": 0.0, "start_made_by": "relaxation in the learned potential PET-OMat", "start_angstrom": {"symbols": ["Mo", "Mo", "Mo", "Mo", "Mo", "Mo", "Mo", "Mo", "Mo", "Mo", "Mo", "Mo", "Mo", "Mo", "Mo", "Mo", "Mo", "Mo", "Mo", "Mo", "Mo", "Mo", "Mo", "Mo", "Mo", "Mo", "Mo", "Mo", "Mo", "Mo", "Mo", "Mo", "Mo", "Mo", "Mo", "Mo", "Mo", "Mo", "Mo", "Mo", "Mo", "Mo", "Mo", "Mo", "Mo", "Mo", "Mo", "Mo", "Mo", "Mo", "Mo", "Mo", "Mo", "Mo", "Mo", "Mo", "Mo", "Mo", "Mo", "Mo", "Mo", "Te", "Mo", "Mo", "Mo", "Mo", "Mo", "Mo", "Mo", "Mo", "Mo", "Mo", "Mo", "Mo", "Mo", "Mo", "Mo", "Mo", "Mo", "Mo", "Mo", "Mo", "Mo", "Mo", "Mo", "Mo", "Mo", "Mo", "Mo", "Mo", "Mo", "Mo", "Mo", "Mo", "Mo", "Mo", "Mo", "Mo", "Mo", "Mo", "Mo", "Mo", "Mo", "Mo", "Mo", "Mo", "Mo", "Mo"], "cell": [[9.4533, 0.0, 0.0], [0.0, 9.964653, 0.0], [0.0, 0.0, 18.447028]], "positions": [[1.554, 3.240478, 14.526209], [3.224006, 1.251332, 15.441951], [3.220734, 4.266816, 16.451839], [1.65119, 2.26097, 17.447172], [0.082669, 0.280948, 18.412646], [3.214006, 3.263952, 0.976615], [1.653205, 1.286244, 1.981713], [1.554968, 4.260249, 2.912232], [3.549072, 2.202284, 4.10826], [1.969004, 0.287604, 13.332326], [2.384685, 3.231329, 12.137516], [0.712253, 1.232457, 11.222262], [3.867743, 4.239974, 10.214967], [2.28531, 2.229697, 9.213282], [0.708276, 0.250365, 8.24075], [3.861097, 3.225047, 7.237893], [2.272663, 1.24965, 6.22241], [2.379689, 4.230695, 5.310419], [3.133056, 8.227583, 14.535715], [4.798732, 6.23249, 15.444919], [4.792632, 9.245385, 16.444608], [3.221288, 7.236666, 17.453581], [1.650669, 5.275338, 18.422583], [4.78663, 8.23764, 0.967335], [3.230593, 6.263422, 1.995282], [3.076866, 9.249684, 2.946738], [5.110205, 7.125707, 4.168901], [3.542919, 5.272331, 13.335741], [3.961735, 8.212206, 12.144488], [2.287698, 6.215848, 11.219329], [5.442921, 9.22469, 10.223284], [3.860563, 7.211389, 9.222302], [2.286446, 5.227353, 8.243285], [5.434534, 8.206463, 7.260898], [3.859788, 6.226303, 6.235017], [3.904499, 9.206978, 5.351266], [4.703618, 3.244877, 14.524474], [6.373323, 1.247528, 15.453437], [6.370759, 4.264949, 16.449658], [4.795743, 2.268197, 17.437571], [3.226614, 0.276891, 18.427213], [6.372709, 3.272238, 0.973897], [4.789647, 1.315508, 1.939314], [4.699051, 4.258812, 2.913458], [6.69682, 2.229797, 4.117066], [5.119827, 0.289423, 13.333073], [5.535084, 3.232636, 12.137389], [3.861576, 1.234853, 11.225166], [7.020349, 4.240181, 10.216208], [5.437009, 2.231353, 9.216312], [3.859008, 0.252747, 8.250711], [7.015101, 3.217706, 7.244443], [5.416543, 1.25715, 6.242129], [5.532909, 4.228543, 5.307596], [6.281034, 8.226709, 14.530204], [7.948913, 6.231638, 15.441101], [7.950712, 9.246421, 16.436073], [6.373311, 7.237931, 17.449345], [4.801068, 5.26084, 18.430965], [7.973816, 8.2245, 0.935306], [6.387439, 6.240029, 2.003055], [6.326412, 9.273929, 2.925345], [8.325592, 7.135203, 4.156122], [6.694691, 5.270092, 13.331989], [7.113728, 8.210263, 12.141462], [5.43786, 6.215789, 11.222836], [8.595519, 9.222096, 10.21929], [7.013961, 7.212163, 9.221051], [5.440232, 5.230821, 8.239669], [8.590396, 8.201897, 7.25452], [7.012149, 6.220085, 6.239258], [7.062789, 9.213047, 5.410934], [7.85313, 3.243148, 14.522371], [0.071709, 1.251494, 15.436301], [0.069434, 4.266022, 16.450691], [7.957086, 2.2681, 17.433019], [6.382028, 0.288176, 18.397423], [0.07905, 3.258182, 0.976003], [7.992979, 1.329537, 1.933597], [7.862735, 4.258375, 2.91247], [0.395642, 2.205429, 4.114404], [8.271442, 0.284593, 13.331929], [8.687249, 3.227771, 12.136348], [7.013347, 1.235705, 11.229902], [0.717958, 4.238085, 10.212964], [8.588381, 2.229339, 9.213818], [7.01274, 0.252013, 8.260851], [0.713475, 3.221012, 7.235645], [8.573167, 1.241238, 6.229934], [8.676877, 4.229432, 5.31571], [-0.018588, 8.224293, 14.534179], [1.649657, 6.228972, 15.424887], [1.646712, 9.244478, 16.454537], [0.079009, 7.237291, 17.449156], [7.952067, 5.25647, 18.424768], [1.653601, 8.237311, 0.986959], [0.08351, 6.255298, 1.983691], [0.019377, 9.242855, 2.896565], [1.971385, 7.175627, 4.123071], [0.392799, 5.26692, 13.333366], [0.812545, 8.210612, 12.142894], [8.590549, 6.214289, 11.221837], [2.291184, 9.222474, 10.218788], [0.713095, 7.208232, 9.222537], [8.591304, 5.229874, 8.240151], [2.283135, 8.203894, 7.243163], [0.706161, 6.225586, 6.226679], [0.786182, 9.212269, 5.318139]]}, "relaxed_by_dft_angstrom": {"symbols": ["Mo", "Mo", "Mo", "Mo", "Mo", "Mo", "Mo", "Mo", "Mo", "Mo", "Mo", "Mo", "Mo", "Mo", "Mo", "Mo", "Mo", "Mo", "Mo", "Mo", "Mo", "Mo", "Mo", "Mo", "Mo", "Mo", "Mo", "Mo", "Mo", "Mo", "Mo", "Mo", "Mo", "Mo", "Mo", "Mo", "Mo", "Mo", "Mo", "Mo", "Mo", "Mo", "Mo", "Mo", "Mo", "Mo", "Mo", "Mo", "Mo", "Mo", "Mo", "Mo", "Mo", "Mo", "Mo", "Mo", "Mo", "Mo", "Mo", "Mo", "Mo", "Te", "Mo", "Mo", "Mo", "Mo", "Mo", "Mo", "Mo", "Mo", "Mo", "Mo", "Mo", "Mo", "Mo", "Mo", "Mo", "Mo", "Mo", "Mo", "Mo", "Mo", "Mo", "Mo", "Mo", "Mo", "Mo", "Mo", "Mo", "Mo", "Mo", "Mo", "Mo", "Mo", "Mo", "Mo", "Mo", "Mo", "Mo", "Mo", "Mo", "Mo", "Mo", "Mo", "Mo", "Mo", "Mo", "Mo"], "cell": [[9.4533, 0.0, 0.0], [0.0, 9.964653, 0.0], [0.0, 0.0, 18.447028]], "positions": [[1.550506, 3.23683, 14.521719], [3.221284, 1.250538, 15.442292], [3.216487, 4.260607, 16.451834], [1.64572, 2.257722, 17.446411], [0.084847, 0.27777, 18.405519], [3.209834, 3.257878, 0.977623], [1.654351, 1.28418, 1.980898], [1.549787, 4.258465, 2.913438], [3.562895, 2.201687, 4.111985], [1.967663, 0.289622, 13.328564], [2.383036, 3.237186, 12.138378], [0.709382, 1.234837, 11.223849], [3.870684, 4.240816, 10.216684], [2.287134, 2.230911, 9.216586], [0.713185, 0.254739, 8.244297], [3.867282, 3.226618, 7.239178], [2.272163, 1.255281, 6.227982], [2.394426, 4.236031, 5.306704], [3.132807, 8.225788, 14.538028], [4.799811, 6.227472, 15.444604], [4.786059, 9.244589, 16.433601], [3.217127, 7.233073, 17.450718], [1.647713, 5.267386, 18.42433], [4.766548, 8.230815, 0.94719], [3.22455, 6.255419, 1.994999], [3.078473, 9.239574, 2.945153], [5.106861, 7.153851, 4.171434], [3.537863, 5.273831, 13.337021], [3.972959, 8.210972, 12.149361], [2.28811, 6.214465, 11.219431], [5.446578, 9.226968, 10.226775], [3.865773, 7.214821, 9.222539], [2.288185, 5.230332, 8.24707], [5.442473, 8.208874, 7.256145], [3.86125, 6.225192, 6.236737], [3.884918, 9.205766, 5.356555], [4.700925, 3.242854, 14.519694], [6.372475, 1.245179, 15.454229], [6.366658, 4.257629, 16.447326], [4.790615, 2.265939, 17.434605], [3.218012, 0.277912, 18.423081], [6.366675, 3.26918, 0.977926], [4.78572, 1.31632, 1.945251], [4.703955, 4.261124, 2.911927], [6.703622, 2.233097, 4.12003], [5.117791, 0.294416, 13.332999], [5.535024, 3.235985, 12.137494], [3.859623, 1.234578, 11.228404], [7.023085, 4.24023, 10.215307], [5.441254, 2.234687, 9.218667], [3.862142, 0.2551, 8.255154], [7.022278, 3.222732, 7.240458], [5.407594, 1.26189, 6.248605], [5.542263, 4.227426, 5.303519], [6.279573, 8.224285, 14.526965], [7.949346, 6.228433, 15.440612], [7.943229, 9.246247, 16.431434], [6.369753, 7.227526, 17.442476], [4.80161, 5.255522, 18.42853], [7.970023, 8.219764, 0.933104], [6.390906, 6.249086, 1.994779], [6.346554, 9.264212, 2.908821], [8.32997, 7.160083, 4.160748], [6.690709, 5.268088, 13.334842], [7.119273, 8.211315, 12.14416], [5.43893, 6.215129, 11.222207], [8.599312, 9.222379, 10.225043], [7.016669, 7.21571, 9.219806], [5.442723, 5.235101, 8.241032], [8.591747, 8.209413, 7.252522], [7.010615, 6.223815, 6.243116], [7.050609, 9.232711, 5.411727], [7.848736, 3.239466, 14.519461], [0.072235, 1.248916, 15.436251], [0.064997, 4.258136, 16.453881], [7.9516, 2.264804, 17.434689], [6.37694, 0.278843, 18.406366], [0.068968, 3.249969, 0.979969], [8.001551, 1.315403, 1.932765], [7.848169, 4.25335, 2.915962], [0.401041, 2.212352, 4.122429], [8.269053, 0.288533, 13.333005], [8.687155, 3.228062, 12.13714], [7.011752, 1.234959, 11.229361], [0.720096, 4.241327, 10.214389], [8.591337, 2.231268, 9.216055], [7.018054, 0.255503, 8.262155], [0.716101, 3.226151, 7.233118], [8.571553, 1.245504, 6.227301], [8.687616, 4.244982, 5.306525], [-0.024511, 8.220477, 14.533105], [1.65072, 6.227518, 15.425727], [1.641237, 9.242066, 16.449027], [0.076025, 7.23075, 17.44326], [7.949032, 5.255027, 18.426301], [1.648525, 8.233439, 0.982493], [0.084709, 6.244118, 1.989573], [0.037473, 9.226136, 2.895081], [1.980846, 7.175505, 4.126786], [0.386844, 5.265486, 13.33358], [0.819329, 8.212544, 12.146453], [8.59106, 6.21264, 11.221087], [2.296269, 9.220471, 10.224966], [0.715888, 7.213157, 9.222283], [8.591949, 5.231753, 8.239715], [2.286326, 8.206896, 7.243994], [0.708888, 6.232271, 6.232878], [0.786219, 9.215017, 5.322754]]}}, {"cell": "Σ5(310) tilt boundary with one Te", "site": "in place of one Mo, 0.1 Å from site 3, 13 neighbours at 2.70–3.23 Å and the next at 3.96", "energy_from_the_grain_eV": -0.53, "k_mesh": [4, 3, 2], "energy_eV": -538504.9652797162, "stress_GPa": [[2.8423, -0.0597, 0.1303], [-0.0597, 1.3343, -0.0032], [0.1303, -0.0032, -0.425]], "total_site_moment_bohr_magnetons": 0.0, "start_made_by": "relaxation in the learned potential PET-OMat", "start_angstrom": {"symbols": ["Mo", "Mo", "Mo", "Mo", "Mo", "Mo", "Mo", "Mo", "Mo", "Mo", "Mo", "Mo", "Mo", "Mo", "Mo", "Mo", "Mo", "Mo", "Mo", "Mo", "Mo", "Mo", "Mo", "Mo", "Mo", "Mo", "Mo", "Mo", "Mo", "Mo", "Mo", "Mo", "Mo", "Mo", "Mo", "Mo", "Mo", "Mo", "Mo", "Mo", "Mo", "Mo", "Te", "Mo", "Mo", "Mo", "Mo", "Mo", "Mo", "Mo", "Mo", "Mo", "Mo", "Mo", "Mo", "Mo", "Mo", "Mo", "Mo", "Mo", "Mo", "Mo", "Mo", "Mo", "Mo", "Mo", "Mo", "Mo", "Mo", "Mo", "Mo", "Mo", "Mo", "Mo", "Mo", "Mo", "Mo", "Mo", "Mo", "Mo", "Mo", "Mo", "Mo", "Mo", "Mo", "Mo", "Mo", "Mo", "Mo", "Mo", "Mo", "Mo", "Mo", "Mo", "Mo", "Mo", "Mo", "Mo", "Mo", "Mo", "Mo", "Mo", "Mo", "Mo", "Mo", "Mo", "Mo", "Mo"], "cell": [[9.4533, 0.0, 0.0], [0.0, 9.964653, 0.0], [0.0, 0.0, 18.447028]], "positions": [[1.548901, 3.23639, 14.527029], [3.218444, 1.240987, 15.436563], [3.212338, 4.256137, 16.441102], [1.641748, 2.244443, 17.450844], [0.067684, 0.263622, 18.428453], [3.196287, 3.267011, 0.957045], [1.625488, 1.256995, 1.9949], [1.549986, 4.251198, 2.912717], [3.516891, 2.24562, 4.208584], [1.96689, 0.285181, 13.337518], [2.387957, 3.233063, 12.138835], [0.714951, 1.240051, 11.223162], [3.871932, 4.249885, 10.217808], [2.291905, 2.241453, 9.216104], [0.713185, 0.258466, 8.243796], [3.868034, 3.237885, 7.245659], [2.285271, 1.266454, 6.239883], [2.369467, 4.254873, 5.320384], [3.123199, 8.218567, 14.527855], [4.793388, 6.223387, 15.440488], [4.79156, 9.233319, 16.451072], [3.215992, 7.219573, 17.44723], [1.643922, 5.242639, 18.426797], [4.784944, 8.190634, 0.973563], [3.221176, 6.238253, 1.99475], [3.079205, 9.175478, 2.934413], [5.113597, 7.16436, 4.107523], [3.543801, 5.267461, 13.331563], [3.961531, 8.217278, 12.137215], [2.29137, 6.222075, 11.222674], [5.447281, 9.232106, 10.213541], [3.867621, 7.224255, 9.214507], [2.292704, 5.244674, 8.242771], [5.448325, 8.218866, 7.234972], [3.863398, 6.243279, 6.234673], [3.950701, 9.220934, 5.321695], [4.702595, 3.231553, 14.537438], [6.373193, 1.241173, 15.437297], [6.369121, 4.257269, 16.438852], [4.792853, 2.248651, 17.434639], [3.207362, 0.249329, 18.415123], [6.396814, 3.282053, 0.949733], [4.828931, 1.28357, 2.070609], [4.715818, 4.289953, 2.905121], [6.76166, 2.255522, 4.167455], [5.117835, 0.287606, 13.333133], [5.538711, 3.23428, 12.136973], [3.866561, 1.240061, 11.221503], [7.021616, 4.25012, 10.216252], [5.442823, 2.241631, 9.211209], [3.866907, 0.260703, 8.240667], [7.017724, 3.240076, 7.240828], [5.440906, 1.261229, 6.231728], [5.535452, 4.257207, 5.316766], [6.273839, 8.219852, 14.527431], [7.944125, 6.224816, 15.446031], [7.945649, 9.233408, 16.454184], [6.372079, 7.222344, 17.446186], [4.79477, 5.257429, 18.419834], [7.944454, 8.216698, 0.977992], [6.380507, 6.247225, 1.986218], [6.304997, 9.168372, 2.926142], [8.270648, 7.190599, 4.108174], [6.69353, 5.267953, 13.331343], [7.11208, 8.217786, 12.136626], [5.441583, 6.223827, 11.221566], [8.597123, 9.232764, 10.212072], [7.017861, 7.22479, 9.212825], [5.442892, 5.242996, 8.240767], [8.597539, 8.219443, 7.234677], [7.015804, 6.24676, 6.229555], [7.111673, 9.232633, 5.303712], [7.851627, 3.236239, 14.525927], [0.069143, 1.238217, 15.446758], [0.065079, 4.251452, 16.450592], [7.950488, 2.243653, 17.448427], [6.385636, 0.254984, 18.412709], [0.07019, 3.244946, 0.980751], [7.983406, 1.272345, 2.001262], [7.866884, 4.264303, 2.90991], [0.403941, 2.217062, 4.114886], [8.267913, 0.286485, 13.336361], [8.689008, 3.234813, 12.136485], [7.016907, 1.240672, 11.220718], [0.719944, 4.249788, 10.216808], [8.592241, 2.241949, 9.215064], [7.017259, 0.262314, 8.23648], [0.713849, 3.236855, 7.246314], [8.593923, 1.263217, 6.233151], [8.690002, 4.25152, 5.311838], [-0.03294, 8.213543, 14.510792], [1.641566, 6.22564, 15.447023], [1.639266, 9.233794, 16.455919], [0.068648, 7.238454, 17.445002], [7.950364, 5.245939, 18.423941], [1.637663, 8.213931, 0.98391], [0.072816, 6.245988, 1.989313], [-0.026225, 9.224143, 2.912066], [1.956345, 7.177046, 4.113994], [0.392331, 5.26828, 13.331741], [0.810885, 8.216517, 12.135652], [8.59226, 6.223571, 11.221623], [2.296891, 9.23199, 10.212819], [0.715281, 7.224727, 9.217187], [8.593101, 5.244985, 8.239224], [2.293851, 8.219046, 7.236232], [0.70775, 6.250332, 6.245157], [0.807368, 9.231533, 5.307717]]}, "relaxed_by_dft_angstrom": {"symbols": ["Mo", "Mo", "Mo", "Mo", "Mo", "Mo", "Mo", "Mo", "Mo", "Mo", "Mo", "Mo", "Mo", "Mo", "Mo", "Mo", "Mo", "Mo", "Mo", "Mo", "Mo", "Mo", "Mo", "Mo", "Mo", "Mo", "Mo", "Mo", "Mo", "Mo", "Mo", "Mo", "Mo", "Mo", "Mo", "Mo", "Mo", "Mo", "Mo", "Mo", "Mo", "Mo", "Te", "Mo", "Mo", "Mo", "Mo", "Mo", "Mo", "Mo", "Mo", "Mo", "Mo", "Mo", "Mo", "Mo", "Mo", "Mo", "Mo", "Mo", "Mo", "Mo", "Mo", "Mo", "Mo", "Mo", "Mo", "Mo", "Mo", "Mo", "Mo", "Mo", "Mo", "Mo", "Mo", "Mo", "Mo", "Mo", "Mo", "Mo", "Mo", "Mo", "Mo", "Mo", "Mo", "Mo", "Mo", "Mo", "Mo", "Mo", "Mo", "Mo", "Mo", "Mo", "Mo", "Mo", "Mo", "Mo", "Mo", "Mo", "Mo", "Mo", "Mo", "Mo", "Mo", "Mo", "Mo", "Mo"], "cell": [[9.4533, 0.0, 0.0], [0.0, 9.964653, 0.0], [0.0, 0.0, 18.447028]], "positions": [[1.547277, 3.239037, 14.525378], [3.219775, 1.239541, 15.4315], [3.213414, 4.255602, 16.437645], [1.637953, 2.245053, 17.443339], [0.071424, 0.270055, 18.429627], [3.187403, 3.278208, 0.94575], [1.641679, 1.263383, 1.992935], [1.550263, 4.25741, 2.921753], [3.539007, 2.249084, 4.227384], [1.964757, 0.280303, 13.339456], [2.387887, 3.232573, 12.140926], [0.711602, 1.239859, 11.226369], [3.870186, 4.247068, 10.221272], [2.291099, 2.240511, 9.214791], [0.710463, 0.258124, 8.24737], [3.866823, 3.235557, 7.24873], [2.279495, 1.262444, 6.235175], [2.365831, 4.25482, 5.325628], [3.122559, 8.211383, 14.524021], [4.792955, 6.220316, 15.440445], [4.79025, 9.228, 16.441571], [3.221633, 7.22228, 17.446968], [1.640833, 5.243308, 18.425285], [4.786091, 8.205228, 0.973848], [3.229032, 6.241234, 1.992559], [3.09671, 9.182777, 2.939258], [5.125696, 7.155196, 4.115973], [3.544715, 5.266018, 13.328547], [3.959606, 8.216993, 12.139198], [2.286831, 6.221364, 11.22416], [5.446879, 9.229867, 10.214874], [3.865068, 7.221574, 9.216685], [2.289762, 5.243838, 8.243998], [5.446765, 8.216171, 7.23951], [3.860939, 6.243626, 6.239905], [3.938038, 9.209849, 5.333884], [4.698062, 3.23037, 14.533589], [6.373451, 1.242248, 15.42906], [6.368087, 4.256886, 16.433785], [4.796672, 2.246605, 17.434892], [3.19778, 0.2456, 18.401399], [6.391728, 3.289743, 0.944102], [4.838101, 1.280596, 2.060103], [4.738136, 4.294582, 2.901262], [6.75701, 2.254347, 4.167656], [5.115848, 0.283303, 13.329534], [5.541756, 3.233309, 12.13848], [3.862648, 1.237532, 11.225437], [7.020867, 4.248258, 10.218584], [5.441076, 2.240184, 9.212512], [3.863644, 0.260793, 8.24564], [7.01789, 3.242859, 7.2421], [5.429626, 1.260223, 6.230459], [5.524425, 4.266323, 5.320123], [6.269453, 8.217897, 14.523491], [7.942363, 6.221778, 15.448838], [7.944994, 9.230184, 16.448998], [6.374981, 7.221995, 17.444873], [4.796801, 5.261861, 18.421163], [7.950989, 8.208582, 0.982453], [6.385413, 6.250893, 1.980418], [6.325286, 9.166671, 2.92732], [8.266586, 7.192444, 4.11039], [6.692242, 5.268887, 13.329151], [7.112783, 8.22068, 12.140537], [5.438181, 6.222805, 11.222349], [8.595296, 9.23297, 10.214964], [7.016738, 7.225406, 9.214817], [5.442209, 5.242617, 8.243483], [8.59395, 8.217973, 7.240158], [7.011861, 6.249451, 6.232297], [7.105239, 9.24438, 5.304629], [7.849696, 3.239489, 14.525573], [0.070788, 1.238363, 15.44582], [0.064265, 4.250342, 16.448109], [7.953949, 2.242942, 17.441394], [6.401681, 0.250036, 18.392537], [0.068329, 3.24442, 0.983102], [7.98251, 1.268982, 1.997238], [7.868863, 4.261584, 2.91793], [0.405422, 2.218457, 4.118293], [8.260104, 0.292548, 13.343659], [8.689731, 3.236213, 12.138213], [7.013395, 1.238577, 11.219132], [0.717837, 4.249991, 10.219699], [8.590706, 2.24105, 9.21695], [7.013632, 0.263215, 8.237016], [0.713937, 3.236036, 7.247394], [8.585388, 1.266683, 6.234892], [8.692484, 4.252969, 5.310455], [-0.032528, 8.211188, 14.506711], [1.640941, 6.221672, 15.449787], [1.635405, 9.233782, 16.448086], [0.072989, 7.238574, 17.444456], [7.952673, 5.244414, 18.420603], [1.640063, 8.210014, 0.986919], [0.078485, 6.244754, 1.985531], [-0.011105, 9.222336, 2.913921], [1.959041, 7.184304, 4.108011], [0.391903, 5.269029, 13.32636], [0.806637, 8.21721, 12.138659], [8.587917, 6.22255, 11.221198], [2.295382, 9.232097, 10.213821], [0.711869, 7.223263, 9.218888], [8.590951, 5.244147, 8.240735], [2.288372, 8.219534, 7.239518], [0.707143, 6.249091, 6.243463], [0.802043, 9.230061, 5.313266]]}}, {"cell": "clean Σ5(210) tilt boundary", "k_mesh": [4, 5, 2], "energy_eV": -417259.3642981963, "stress_GPa": [[2.1112, -0.0, -0.0], [-0.0, 2.8849, 0.6803], [-0.0, 0.6803, 0.0646]], "total_site_moment_bohr_magnetons": 0.0, "start_made_by": "relaxation in the learned potential PET-OMat", "start_angstrom": {"symbols": ["Mo", "Mo", "Mo", "Mo", "Mo", "Mo", "Mo", "Mo", "Mo", "Mo", "Mo", "Mo", "Mo", "Mo", "Mo", "Mo", "Mo", "Mo", "Mo", "Mo", "Mo", "Mo", "Mo", "Mo", "Mo", "Mo", "Mo", "Mo", "Mo", "Mo", "Mo", "Mo", "Mo", "Mo", "Mo", "Mo", "Mo", "Mo", "Mo", "Mo", "Mo", "Mo", "Mo", "Mo", "Mo", "Mo", "Mo", "Mo", "Mo", "Mo", "Mo", "Mo", "Mo", "Mo", "Mo", "Mo", "Mo", "Mo", "Mo", "Mo", "Mo", "Mo", "Mo", "Mo", "Mo", "Mo", "Mo", "Mo", "Mo", "Mo", "Mo", "Mo", "Mo", "Mo", "Mo", "Mo", "Mo", "Mo", "Mo", "Mo", "Mo", "Mo", "Mo", "Mo"], "cell": [[9.4533, 0.0, 0.0], [0.0, 7.046074, -0.0], [0.0, -3.053299, 20.233088]], "positions": [[2.997783, 3.640136, 15.778866], [1.420515, 1.489416, 16.31053], [2.972782, -0.55738, 17.06934], [1.408091, 4.330616, 17.81642], [2.986838, 2.212335, 18.487894], [1.411616, 0.116367, 19.184777], [2.984653, -1.9943, 19.892651], [1.409103, 5.977842, 0.371061], [2.987166, 3.867176, 1.078935], [1.411288, 1.771207, 1.775817], [2.983641, -0.347074, 2.447291], [1.397232, 4.540922, 3.194372], [2.996065, 2.494126, 3.953182], [1.422233, 0.343406, 4.484846], [1.345103, -1.209489, 15.034734], [1.476311, 3.193314, 13.77445], [9.368434, 0.974636, 13.608447], [1.586668, -1.137845, 12.573951], [9.403434, 3.758377, 11.776877], [1.529087, 1.619054, 11.233586], [9.423526, -0.430827, 10.546249], [1.545776, 4.414369, 9.717463], [9.406837, 2.364488, 9.030125], [1.525684, 0.225165, 8.486834], [0.011118, 5.121387, 7.689761], [1.490684, 3.008906, 6.655264], [9.354061, 0.790228, 6.489261], [2.920653, 5.193031, 5.228978], [6.148883, 3.640136, 15.778866], [4.571615, 1.489416, 16.31053], [6.123882, -0.55738, 17.06934], [4.559191, 4.330616, 17.81642], [6.137938, 2.212335, 18.487894], [4.562716, 0.116367, 19.184777], [6.135753, -1.9943, 19.892651], [4.560203, 5.977842, 0.371061], [6.138266, 3.867176, 1.078935], [4.562388, 1.771207, 1.775817], [6.134741, -0.347074, 2.447291], [4.548332, 4.540922, 3.194372], [6.147165, 2.494126, 3.953182], [4.573333, 0.343406, 4.484846], [4.496203, -1.209489, 15.034734], [4.627411, 3.193314, 13.77445], [3.066234, 0.974636, 13.608447], [4.737768, -1.137845, 12.573951], [3.101234, 3.758377, 11.776877], [4.680187, 1.619054, 11.233586], [3.121326, -0.430827, 10.546249], [4.696876, 4.414369, 9.717463], [3.104637, 2.364488, 9.030125], [4.676784, 0.225165, 8.486834], [3.162218, 5.121387, 7.689761], [4.641784, 3.008906, 6.655264], [3.051861, 0.790228, 6.489261], [6.071753, 5.193031, 5.228978], [9.299983, 3.640136, 15.778866], [7.722715, 1.489416, 16.31053], [9.274982, -0.55738, 17.06934], [7.710291, 4.330616, 17.81642], [9.289038, 2.212335, 18.487894], [7.713816, 0.116367, 19.184777], [9.286853, -1.9943, 19.892651], [7.711303, 5.977842, 0.371061], [9.289366, 3.867176, 1.078935], [7.713488, 1.771207, 1.775817], [9.285841, -0.347074, 2.447291], [7.699432, 4.540922, 3.194372], [9.298265, 2.494126, 3.953182], [7.724433, 0.343406, 4.484846], [7.647303, -1.209489, 15.034734], [7.778511, 3.193314, 13.77445], [6.217334, 0.974636, 13.608447], [7.888868, -1.137845, 12.573951], [6.252334, 3.758377, 11.776877], [7.831287, 1.619054, 11.233586], [6.272426, -0.430827, 10.546249], [7.847976, 4.414369, 9.717463], [6.255737, 2.364488, 9.030125], [7.827884, 0.225165, 8.486834], [6.313318, 5.121387, 7.689761], [7.792884, 3.008906, 6.655264], [6.202961, 0.790228, 6.489261], [9.222853, 5.193031, 5.228978]]}, "relaxed_by_dft_angstrom": {"symbols": ["Mo", "Mo", "Mo", "Mo", "Mo", "Mo", "Mo", "Mo", "Mo", "Mo", "Mo", "Mo", "Mo", "Mo", "Mo", "Mo", "Mo", "Mo", "Mo", "Mo", "Mo", "Mo", "Mo", "Mo", "Mo", "Mo", "Mo", "Mo", "Mo", "Mo", "Mo", "Mo", "Mo", "Mo", "Mo", "Mo", "Mo", "Mo", "Mo", "Mo", "Mo", "Mo", "Mo", "Mo", "Mo", "Mo", "Mo", "Mo", "Mo", "Mo", "Mo", "Mo", "Mo", "Mo", "Mo", "Mo", "Mo", "Mo", "Mo", "Mo", "Mo", "Mo", "Mo", "Mo", "Mo", "Mo", "Mo", "Mo", "Mo", "Mo", "Mo", "Mo", "Mo", "Mo", "Mo", "Mo", "Mo", "Mo", "Mo", "Mo", "Mo", "Mo", "Mo", "Mo"], "cell": [[9.4533, 0.0, 0.0], [0.0, 7.046074, 0.0], [0.0, -3.053299, 20.233088]], "positions": [[2.954539, 3.603822, 15.80185], [1.395892, 1.450351, 16.31299], [2.915157, -0.58458, 17.067866], [1.364966, 4.325785, 17.814678], [2.950247, 2.198098, 18.488725], [1.375812, 0.106427, 19.184645], [2.944017, -1.994581, 19.902513], [1.368467, 5.978123, 0.361198], [2.951362, 3.877115, 1.079066], [1.374697, 1.785444, 1.774987], [2.940516, -0.342243, 2.449033], [1.339607, 4.568123, 3.195846], [2.971442, 2.533191, 3.950722], [1.378989, 0.37972, 4.461862], [1.226199, -1.214053, 15.004457], [1.498674, 3.257589, 13.785637], [9.393061, 1.011698, 13.588055], [1.709827, -1.13447, 12.574357], [9.481789, 3.753177, 11.771745], [1.596245, 1.622353, 11.228971], [9.508416, -0.436899, 10.548384], [1.630666, 4.420441, 9.715327], [9.473995, 2.361189, 9.034741], [1.604039, 0.230365, 8.491966], [0.134277, 5.118012, 7.689355], [1.515311, 2.971844, 6.675657], [9.376424, 0.725953, 6.478075], [2.801749, 5.197595, 5.259254], [6.105639, 3.603822, 15.80185], [4.546992, 1.450351, 16.31299], [6.066257, -0.58458, 17.067866], [4.516066, 4.325785, 17.814678], [6.101347, 2.198098, 18.488725], [4.526912, 0.106427, 19.184645], [6.095117, -1.994581, 19.902513], [4.519567, 5.978123, 0.361198], [6.102462, 3.877115, 1.079066], [4.525797, 1.785444, 1.774987], [6.091616, -0.342243, 2.449033], [4.490707, 4.568123, 3.195846], [6.122542, 2.533191, 3.950722], [4.530089, 0.37972, 4.461862], [4.377299, -1.214053, 15.004457], [4.649774, 3.257589, 13.785637], [3.090861, 1.011698, 13.588055], [4.860927, -1.13447, 12.574357], [3.179589, 3.753177, 11.771745], [4.747345, 1.622353, 11.228971], [3.206216, -0.436899, 10.548384], [4.781766, 4.420441, 9.715327], [3.171795, 2.361189, 9.034741], [4.755139, 0.230365, 8.491966], [3.285377, 5.118012, 7.689355], [4.666411, 2.971844, 6.675657], [3.074224, 0.725953, 6.478075], [5.952849, 5.197595, 5.259254], [9.256739, 3.603822, 15.80185], [7.698092, 1.450351, 16.31299], [9.217357, -0.58458, 17.067866], [7.667166, 4.325785, 17.814678], [9.252447, 2.198098, 18.488725], [7.678012, 0.106427, 19.184645], [9.246217, -1.994581, 19.902513], [7.670667, 5.978123, 0.361198], [9.253562, 3.877115, 1.079066], [7.676897, 1.785444, 1.774987], [9.242716, -0.342243, 2.449033], [7.641807, 4.568123, 3.195846], [9.273642, 2.533191, 3.950722], [7.681189, 0.37972, 4.461862], [7.528399, -1.214053, 15.004457], [7.800874, 3.257589, 13.785637], [6.241961, 1.011698, 13.588055], [8.012027, -1.13447, 12.574357], [6.330689, 3.753177, 11.771745], [7.898445, 1.622353, 11.228971], [6.357316, -0.436899, 10.548384], [7.932866, 4.420441, 9.715327], [6.322895, 2.361189, 9.034741], [7.906239, 0.230365, 8.491966], [6.436477, 5.118012, 7.689355], [7.817511, 2.971844, 6.675657], [6.225324, 0.725953, 6.478075], [9.103949, 5.197595, 5.259254]]}}, {"cell": "Σ5(210) tilt boundary with one Te", "site": "in place of one Mo, 0.2 Å from site 3, 12 neighbours at 2.62–3.43 Å and the next at 3.87", "energy_from_the_grain_eV": -1.791, "k_mesh": [4, 5, 2], "energy_eV": -419286.8403316116, "stress_GPa": [[1.0342, -0.0267, 0.5808], [-0.0267, 1.9372, 0.8085], [0.5808, 0.8085, -2.0351]], "total_site_moment_bohr_magnetons": 0.0, "start_made_by": "relaxation in the learned potential PET-OMat", "start_angstrom": {"symbols": ["Mo", "Mo", "Mo", "Mo", "Mo", "Mo", "Mo", "Mo", "Mo", "Mo", "Mo", "Mo", "Mo", "Mo", "Mo", "Mo", "Mo", "Mo", "Mo", "Mo", "Mo", "Mo", "Mo", "Mo", "Mo", "Mo", "Mo", "Mo", "Mo", "Mo", "Mo", "Mo", "Mo", "Mo", "Mo", "Mo", "Mo", "Mo", "Mo", "Mo", "Mo", "Mo", "Mo", "Mo", "Mo", "Mo", "Mo", "Mo", "Mo", "Mo", "Mo", "Mo", "Mo", "Mo", "Mo", "Te", "Mo", "Mo", "Mo", "Mo", "Mo", "Mo", "Mo", "Mo", "Mo", "Mo", "Mo", "Mo", "Mo", "Mo", "Mo", "Mo", "Mo", "Mo", "Mo", "Mo", "Mo", "Mo", "Mo", "Mo", "Mo", "Mo", "Mo", "Mo"], "cell": [[9.4533, 0.0, 0.0], [0.0, 7.046074, 0.0], [0.0, -3.053299, 20.233088]], "positions": [[2.982335, 3.65933, 15.788505], [1.422846, 1.501691, 16.317051], [2.958957, -0.52555, 17.057997], [1.40258, 4.384369, 17.802452], [2.985362, 2.261951, 18.480359], [1.413227, 0.167554, 19.160068], [2.98334, -1.923322, 19.88564], [1.408521, 6.057023, 0.326255], [2.986149, 3.939541, 1.0525], [1.414134, 1.865692, 1.758445], [2.981819, -0.270881, 2.422128], [1.394053, 4.661119, 3.093156], [3.012871, 2.600262, 3.966654], [1.411504, 0.479735, 4.429992], [1.305397, -1.20153, 15.014977], [1.484945, 3.201733, 13.794225], [9.357435, 0.943973, 13.553033], [1.614663, -1.203961, 12.575499], [9.440508, 3.677957, 11.794039], [1.540165, 1.548564, 11.240013], [9.443574, -0.512834, 10.555382], [1.560762, 4.339878, 9.726318], [9.419709, 2.271051, 9.051958], [1.550018, 0.139628, 8.489213], [0.002053, 5.02416, 7.690979], [1.487078, 2.902695, 6.741447], [9.353816, 0.633244, 6.478558], [2.695031, 5.183311, 5.250838], [6.130248, 3.670465, 15.787512], [4.571561, 1.507549, 16.328922], [6.111327, -0.523831, 17.059053], [4.553799, 4.387482, 17.801014], [6.137336, 2.268358, 18.481665], [4.565464, 0.171249, 19.17213], [6.133625, -1.927467, 19.898785], [4.55514, 6.052746, 0.336956], [6.139456, 3.952605, 1.050284], [4.562445, 1.869264, 1.761829], [6.133941, -0.257022, 2.405027], [4.527653, 4.659721, 3.145144], [6.155546, 2.557845, 3.905025], [4.551548, 0.42763, 4.419525], [4.459391, -1.195486, 14.998776], [4.631482, 3.202263, 13.80225], [3.070322, 0.942581, 13.552659], [4.760282, -1.215362, 12.559197], [3.117683, 3.678043, 11.795037], [4.691675, 1.546259, 11.264663], [3.136275, -0.512415, 10.55738], [4.705637, 4.345042, 9.764315], [3.114096, 2.271734, 9.053496], [4.696643, 0.160449, 8.513432], [3.202071, 5.027158, 7.700611], [4.613789, 2.86375, 6.786276], [3.075012, 0.639271, 6.478954], [6.063663, 5.15549, 5.30878], [9.278886, 3.657571, 15.788435], [7.725657, 1.506922, 16.32751], [9.264176, -0.525417, 17.059092], [7.704227, 4.387043, 17.800878], [9.289709, 2.261562, 18.480462], [7.712747, 0.171007, 19.170884], [9.284427, -1.923, 19.885049], [7.714145, 6.052957, 0.334967], [9.294682, 3.939487, 1.052574], [7.718087, 1.868676, 1.759151], [9.287147, -0.269747, 2.419223], [7.71002, 4.65933, 3.134125], [9.299611, 2.596972, 3.966764], [7.726746, 0.434446, 4.418001], [7.610807, -1.196276, 15.000711], [7.78954, 3.20471, 13.80158], [6.211503, 0.937791, 14.023226], [7.924695, -1.211989, 12.559537], [6.279469, 3.669788, 11.804094], [7.844566, 1.546349, 11.263285], [6.29022, -0.50154, 10.587689], [7.868087, 4.344771, 9.762712], [6.267028, 2.272057, 9.076232], [7.856331, 0.157898, 8.512054], [6.322974, 5.0768, 7.884847], [7.819291, 2.86117, 6.788093], [6.213396, 0.678849, 6.474712], [9.393011, 5.184553, 5.235493]]}, "relaxed_by_dft_angstrom": {"symbols": ["Mo", "Mo", "Mo", "Mo", "Mo", "Mo", "Mo", "Mo", "Mo", "Mo", "Mo", "Mo", "Mo", "Mo", "Mo", "Mo", "Mo", "Mo", "Mo", "Mo", "Mo", "Mo", "Mo", "Mo", "Mo", "Mo", "Mo", "Mo", "Mo", "Mo", "Mo", "Mo", "Mo", "Mo", "Mo", "Mo", "Mo", "Mo", "Mo", "Mo", "Mo", "Mo", "Mo", "Mo", "Mo", "Mo", "Mo", "Mo", "Mo", "Mo", "Mo", "Mo", "Mo", "Mo", "Mo", "Te", "Mo", "Mo", "Mo", "Mo", "Mo", "Mo", "Mo", "Mo", "Mo", "Mo", "Mo", "Mo", "Mo", "Mo", "Mo", "Mo", "Mo", "Mo", "Mo", "Mo", "Mo", "Mo", "Mo", "Mo", "Mo", "Mo", "Mo", "Mo"], "cell": [[9.4533, 0.0, 0.0], [0.0, 7.046074, 0.0], [0.0, -3.053299, 20.233088]], "positions": [[2.952665, 3.678816, 15.780442], [1.392502, 1.525174, 16.317218], [2.934476, -0.510651, 17.047455], [1.375457, 4.394568, 17.794303], [2.963867, 2.269013, 18.475736], [1.394969, 0.179195, 19.159263], [2.965652, -1.919012, 19.876388], [1.393184, 6.066352, 0.323731], [2.970383, 3.940255, 1.051832], [1.406599, 1.863685, 1.753035], [2.973415, -0.272999, 2.418963], [1.403631, 4.654371, 3.096373], [3.009377, 2.591867, 3.960581], [1.423664, 0.466506, 4.426259], [1.2522, -1.18505, 15.021757], [1.473679, 3.183482, 13.781537], [9.363773, 0.932725, 13.580741], [1.686079, -1.228175, 12.592699], [9.457907, 3.660702, 11.782722], [1.559177, 1.517868, 11.248617], [9.484108, -0.529944, 10.555931], [1.581065, 4.321785, 9.748784], [9.442922, 2.253518, 9.046085], [1.56212, 0.124343, 8.491071], [0.034774, 5.020262, 7.690306], [1.511576, 2.918897, 6.766653], [9.370015, 0.644105, 6.479798], [2.679467, 5.204514, 5.282366], [6.104237, 3.705498, 15.774186], [4.54412, 1.535833, 16.322475], [6.082964, -0.50358, 17.051164], [4.525621, 4.394222, 17.794612], [6.110414, 2.283381, 18.473531], [4.545491, 0.178964, 19.171857], [6.116989, -1.919504, 19.887857], [4.536887, 6.060353, 0.337827], [6.123714, 3.953989, 1.042131], [4.555398, 1.874395, 1.762502], [6.136777, -0.261708, 2.40329], [4.521013, 4.652596, 3.150237], [6.148404, 2.558357, 3.888685], [4.564359, 0.419599, 4.427501], [4.398649, -1.190221, 15.010868], [4.619242, 3.190943, 13.795301], [3.075276, 0.936256, 13.58762], [4.840016, -1.235505, 12.592358], [3.143421, 3.656135, 11.785463], [4.708679, 1.517744, 11.263106], [3.168112, -0.526797, 10.574896], [4.730659, 4.332188, 9.764555], [3.140086, 2.253803, 9.060246], [4.705602, 0.128013, 8.505116], [3.156803, 5.027889, 7.755016], [4.653561, 2.900961, 6.804505], [3.097305, 0.683155, 6.478778], [6.114112, 5.195384, 5.271185], [9.252173, 3.682606, 15.77401], [7.690249, 1.535803, 16.324945], [9.231104, -0.50484, 17.051163], [7.676991, 4.39555, 17.796711], [9.263692, 2.272007, 18.47566], [7.68956, 0.181271, 19.164701], [9.271441, -1.915468, 19.871465], [7.699621, 6.063003, 0.327358], [9.281541, 3.942643, 1.051847], [7.704322, 1.871691, 1.748322], [9.294326, -0.265008, 2.40202], [7.715538, 4.651055, 3.108047], [9.301987, 2.574952, 3.961693], [7.757358, 0.446244, 4.415948], [7.575846, -1.192964, 15.023303], [7.777593, 3.166278, 13.794964], [6.205333, 0.929105, 14.030236], [7.996048, -1.229162, 12.572408], [6.303135, 3.636775, 11.799263], [7.87187, 1.511982, 11.25779], [6.329156, -0.529395, 10.608645], [7.889551, 4.32357, 9.760009], [6.289922, 2.251727, 9.081236], [7.852832, 0.11251, 8.503912], [6.298716, 5.071988, 7.88201], [7.851913, 2.878501, 6.810011], [6.228599, 0.761295, 6.478613], [9.394117, 5.182259, 5.193958]]}}, {"cell": "Σ5(210) tilt boundary with one Te", "site": "in place of one Mo, 0.2 Å from site 4, 12 neighbours at 2.61–3.33 Å and the next at 3.87", "energy_from_the_grain_eV": -1.633, "k_mesh": [4, 5, 2], "energy_eV": -419286.66024888767, "stress_GPa": [[1.1498, -0.0073, 0.4267], [-0.0073, 1.7433, -0.3153], [0.4267, -0.3153, -2.3995]], "total_site_moment_bohr_magnetons": 0.0, "start_made_by": "relaxation in the learned potential PET-OMat", "start_angstrom": {"symbols": ["Mo", "Mo", "Mo", "Mo", "Mo", "Mo", "Mo", "Mo", "Mo", "Mo", "Mo", "Mo", "Mo", "Mo", "Mo", "Mo", "Mo", "Mo", "Mo", "Mo", "Mo", "Mo", "Mo", "Mo", "Te", "Mo", "Mo", "Mo", "Mo", "Mo", "Mo", "Mo", "Mo", "Mo", "Mo", "Mo", "Mo", "Mo", "Mo", "Mo", "Mo", "Mo", "Mo", "Mo", "Mo", "Mo", "Mo", "Mo", "Mo", "Mo", "Mo", "Mo", "Mo", "Mo", "Mo", "Mo", "Mo", "Mo", "Mo", "Mo", "Mo", "Mo", "Mo", "Mo", "Mo", "Mo", "Mo", "Mo", "Mo", "Mo", "Mo", "Mo", "Mo", "Mo", "Mo", "Mo", "Mo", "Mo", "Mo", "Mo", "Mo", "Mo", "Mo", "Mo"], "cell": [[9.4533, 0.0, 0.0], [0.0, 7.046074, 0.0], [0.0, -3.053299, 20.233088]], "positions": [[2.991406, 3.579083, 15.831833], [1.434371, 1.421273, 16.314414], [2.97588, -0.628387, 17.096032], [1.41485, 4.280185, 17.833091], [2.997635, 2.145879, 18.492879], [1.423789, 0.05277, 19.190027], [2.994877, -2.058829, 19.914076], [1.419725, 5.911453, 0.360841], [3.003935, 3.807862, 1.074063], [1.423933, 1.708687, 1.768582], [2.993083, -0.416223, 2.45167], [1.408675, 4.492259, 3.173749], [3.012333, 2.441535, 3.938092], [1.418067, 0.292204, 4.46765], [1.333408, -1.205231, 15.0363], [1.47789, 3.329476, 13.812941], [9.36039, 1.0714, 13.56837], [1.590026, -1.042595, 12.614631], [9.414082, 3.859597, 11.821739], [1.527126, 1.731639, 11.25952], [9.420615, -0.310947, 10.616669], [1.553468, 4.530388, 9.784761], [9.402858, 2.437195, 9.082125], [1.552236, 0.347336, 8.552473], [0.005618, 5.144258, 7.668687], [1.528017, 2.954672, 6.205979], [9.358094, 0.74944, 6.493597], [2.892853, 5.141163, 5.27748], [6.14019, 3.579083, 15.831833], [4.584474, 1.420983, 16.316538], [6.126954, -0.628387, 17.096032], [4.565925, 4.280796, 17.833942], [6.147319, 2.145879, 18.492879], [4.573268, 0.054851, 19.195836], [6.141959, -2.058829, 19.914076], [4.568418, 5.908691, 0.368219], [6.142601, 3.807862, 1.074063], [4.572477, 1.709331, 1.776528], [6.138767, -0.416223, 2.45167], [4.551417, 4.48902, 3.211547], [6.156615, 2.441535, 3.938092], [4.565798, 0.288823, 4.485726], [4.490074, -1.20404, 15.032715], [4.631444, 3.322509, 13.820884], [3.057854, 1.079156, 13.606106], [4.732268, -1.045797, 12.603818], [3.116138, 3.838139, 11.809568], [4.676208, 1.718535, 11.253086], [3.122017, -0.338045, 10.58919], [4.693965, 4.518942, 9.779534], [3.094694, 2.454626, 9.040184], [4.687432, 0.338722, 8.527946], [3.249938, 5.198197, 7.756695], [4.63374, 3.031258, 6.789285], [3.050732, 0.730502, 6.486233], [6.087295, 5.141163, 5.27748], [9.292448, 3.575945, 15.835936], [7.734577, 1.421273, 16.314414], [9.278067, -0.626677, 17.097607], [7.717, 4.280185, 17.833091], [9.299127, 2.143924, 18.493942], [7.722747, 0.05277, 19.190027], [9.295068, -2.057538, 19.900736], [7.717111, 5.911453, 0.360841], [9.299918, 3.807131, 1.070265], [7.721021, 1.708687, 1.768582], [9.292575, -0.410828, 2.426831], [7.694159, 4.492259, 3.173749], [9.311124, 2.427587, 3.908411], [7.713529, 0.292204, 4.46765], [7.64674, -1.205231, 15.0363], [7.784998, 3.329476, 13.812941], [6.209626, 1.079156, 13.606106], [7.87451, -1.042595, 12.614631], [6.258726, 3.838139, 11.809568], [7.82529, 1.731639, 11.25952], [6.265913, -0.338045, 10.58919], [7.834462, 4.530388, 9.784761], [6.257722, 2.454626, 9.040184], [7.822628, 0.347336, 8.552473], [6.214598, 5.198197, 7.756695], [7.739463, 2.954672, 6.205979], [6.212156, 0.730502, 6.486233], [9.216724, 5.173018, 5.099212]]}, "relaxed_by_dft_angstrom": {"symbols": ["Mo", "Mo", "Mo", "Mo", "Mo", "Mo", "Mo", "Mo", "Mo", "Mo", "Mo", "Mo", "Mo", "Mo", "Mo", "Mo", "Mo", "Mo", "Mo", "Mo", "Mo", "Mo", "Mo", "Mo", "Te", "Mo", "Mo", "Mo", "Mo", "Mo", "Mo", "Mo", "Mo", "Mo", "Mo", "Mo", "Mo", "Mo", "Mo", "Mo", "Mo", "Mo", "Mo", "Mo", "Mo", "Mo", "Mo", "Mo", "Mo", "Mo", "Mo", "Mo", "Mo", "Mo", "Mo", "Mo", "Mo", "Mo", "Mo", "Mo", "Mo", "Mo", "Mo", "Mo", "Mo", "Mo", "Mo", "Mo", "Mo", "Mo", "Mo", "Mo", "Mo", "Mo", "Mo", "Mo", "Mo", "Mo", "Mo", "Mo", "Mo", "Mo", "Mo", "Mo"], "cell": [[9.4533, 0.0, 0.0], [0.0, 7.046074, 0.0], [0.0, -3.053299, 20.233088]], "positions": [[2.971175, 3.55013, 15.838112], [1.416501, 1.394463, 16.308109], [2.925695, -0.65652, 17.096451], [1.385126, 4.259093, 17.835803], [2.972951, 2.118236, 18.489131], [1.401437, 0.02609, 19.183828], [2.971773, -2.085225, 19.904784], [1.397537, 5.884893, 0.357416], [2.979229, 3.775833, 1.069029], [1.402265, 1.671557, 1.76759], [2.982625, -0.442353, 2.441542], [1.400311, 4.457287, 3.167978], [2.985885, 2.387924, 3.926849], [1.419215, 0.232773, 4.488834], [1.232691, -1.219166, 15.019385], [1.508889, 3.33775, 13.82595], [9.379978, 1.09837, 13.566073], [1.662133, -1.007349, 12.600635], [9.452978, 3.903477, 11.850111], [1.558947, 1.778433, 11.266649], [9.464357, -0.289862, 10.610187], [1.605097, 4.575103, 9.78894], [9.440183, 2.483544, 9.120968], [1.56353, 0.391511, 8.551273], [-0.014671, 5.162356, 7.683596], [1.528941, 2.992079, 6.143003], [9.35931, 0.84381, 6.495377], [2.967211, 5.119047, 5.21107], [6.120765, 3.556416, 15.836807], [4.565474, 1.397214, 16.30837], [6.077076, -0.655032, 17.099598], [4.534961, 4.257998, 17.839895], [6.124675, 2.12044, 18.488971], [4.54958, 0.030389, 19.187697], [6.116153, -2.087115, 19.908591], [4.549851, 5.881145, 0.363792], [6.122161, 3.776917, 1.07093], [4.556511, 1.675531, 1.769402], [6.130077, -0.444921, 2.452085], [4.554699, 4.457376, 3.191296], [6.149528, 2.3963, 3.934019], [4.565707, 0.258482, 4.494553], [4.386799, -1.216107, 15.03442], [4.647987, 3.331978, 13.830248], [3.077437, 1.090563, 13.592054], [4.799479, -1.009803, 12.616582], [3.152039, 3.879327, 11.812732], [4.708219, 1.755595, 11.257897], [3.17249, -0.304501, 10.589332], [4.736137, 4.558482, 9.772208], [3.121131, 2.49332, 9.041432], [4.713125, 0.360616, 8.542337], [3.30757, 5.24126, 7.711259], [4.657663, 3.080815, 6.811598], [3.051407, 0.768106, 6.502645], [6.044286, 5.13508, 5.275598], [9.275021, 3.549577, 15.844306], [7.716464, 1.400672, 16.305222], [9.231375, -0.649957, 17.093213], [7.687325, 4.259656, 17.83692], [9.274395, 2.118647, 18.493205], [7.699659, 0.027601, 19.186387], [9.270749, -2.085163, 19.890154], [7.698419, 5.885116, 0.360085], [9.276063, 3.776886, 1.066785], [7.704601, 1.672183, 1.769976], [9.280265, -0.437083, 2.418262], [7.700067, 4.458142, 3.170471], [9.293549, 2.379317, 3.893402], [7.720567, 0.225205, 4.491296], [7.544271, -1.205586, 15.038287], [7.800137, 3.357155, 13.833558], [6.224484, 1.106396, 13.617245], [7.950731, -1.00045, 12.621807], [6.288437, 3.875816, 11.82841], [7.865666, 1.780772, 11.287042], [6.302842, -0.295647, 10.61471], [7.865338, 4.578929, 9.83985], [6.28848, 2.476128, 9.056562], [7.838229, 0.416423, 8.570663], [6.293138, 5.239145, 7.795093], [7.703871, 3.004097, 6.108651], [6.201241, 0.758169, 6.497868], [9.271574, 5.173178, 5.0834]]}}], "run_times": ["r²SCAN equation of state in the DFT code (1 atoms): 13 s on 16 vCPUs (Intel Xeon).", "vibrations with the learned potential PET-OMat (128 atoms): 84 s on 16 vCPUs (AMD EPYC).", "search for sites, and vibrations, with the learned potential PET-OMat, 4 runs (84 to 128 atoms): 105 to 204 s each on 16 vCPUs (AMD EPYC).", "r²SCAN relaxation, 9 runs (84 to 128 atoms): 46 to 1,170 s each on 16 vCPUs (AMD EPYC, Intel Xeon).", "search for the boundary's structure with the learned potential PET-OMat, 3 runs (84 to 108 atoms): 34 to 50 s each on 16 vCPUs (AMD EPYC).", "r²SCAN relaxation, 4 runs (96 atoms): 144 to 637 s each on 60 vCPUs (AMD EPYC)."]}